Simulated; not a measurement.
{"series": "F in place of an atom near conductors' faces", "what_changes": "the face and the site", "about": "These values are gathered from the members' own records, and the series may have further members that aren't given here. A pair of members is compared in the methods that have both. The methods disagree on it if two put it in opposite orders, each by more than any stated margin, and it's otherwise too close to tell if one is within that margin. Signs are counted likewise. A percentage is null where the mean size is within the margin. Agreement between methods doesn't show that they're right.", "quantities": [{"quantity": "the formation energy at the inner site, in eV", "methods_and_checks": ["Plane-wave PAW DFT in VASP 6.6.1, with its usual datasets at 450 eV. rev-vdW-DF2 made the structures, from the proposals of the learned potential PET-MAD. RPBE, BEEF-vdW and r²SCAN+rVV10 are single points on those, with all lengths scaled to each one's own lattice. The face is an ideal one, in a small cell with no other defect, and energies are electronic unless they say otherwise. The outer site is that element's outermost, and the inner one the deepest that was calculated on the same sublattice, each with its depth under the face's outermost atoms. B, C, N, O, P, S, the halogens, Ga, As, In and Sb are counted from their hydrides less H2, H from H2, Mn from its free atom, and the rest from their solids. Our check against measurements, mostly quoted ones, had only lone atoms in pure metals, with no halogen and only two on a lattice site. It added the interstitials' zero-point energies. For the deepest H's energy against the enthalpy of solution in the bulk, in 14 cases (H), rev-vdW-DF2 was off by a mean 0.11 eV (24% of their mean size), and by 21% in the changes between them, which met our mark. The first figure is 42% in RPBE, 52% in BEEF-vdW and 23% in r²SCAN+rVV10. For the face's state against the deepest, beside the enthalpy of segregation, in 15 cases (C, S, Si and H), rev-vdW-DF2 was off by a mean 0.29 eV (23% of their mean size), and by 56% in the changes between them, which missed our mark. The first figure is 25% in RPBE, 25% in BEEF-vdW and 30% in r²SCAN+rVV10. Those on a lattice site were off by 0.70 eV (50%) and 0.75 eV (79%), against measurements that we had marked beforehand as weak."], "members": [{"member": "Al at 0.0 and 4.1 Å in CoAl(110)", "note": "At 0.0 Å the guest lies 2.2 Å off the site, beside or over the vacancy, rather than in it. At 4.1 Å the guest lies 1.0 Å off the site, beside or over the vacancy, rather than in it. The state at 2.1 Å is 0.03 eV lower with spin in rev-vdW-DF2, with a moment of 2.3 μB. Every method's energy includes that gain, and the structure wasn't relaxed with it.", "rev-vdW-DF2": 5.28, "RPBE": 5.52, "BEEF-vdW": 5.36, "r²SCAN+rVV10": 5.73}, {"member": "Al at 0.0 and 4.2 Å in NiAl(110)", "note": "At 4.2 Å the guest lies 1.0 Å off the site, beside or over the vacancy, rather than in it. The state at 2.1 Å isn't the lowest that was found. A structure with one of the film's atoms moved by over 1.5 Å lies 3.20 eV lower, in rev-vdW-DF2 on the structures' mesh, and such structures weren't sought for themselves.", "rev-vdW-DF2": 3.42, "RPBE": 3.7, "BEEF-vdW": 3.5, "r²SCAN+rVV10": 3.75}, {"member": "Al at 0.0 and 4.2 Å in RuAl(110)", "note": "At 0.0 Å the guest lies 2.4 Å off the site, beside or over the vacancy, rather than in it.", "rev-vdW-DF2": 5.66, "RPBE": 6.01, "BEEF-vdW": 5.73, "r²SCAN+rVV10": 5.91}, {"member": "Al at 0.0 and 4.3 Å in RhAl(110)", "note": "At 0.0 Å the guest lies 1.8 Å off the site, beside or over the vacancy, rather than in it. The state at 0.0 Å isn't the lowest that was found. A structure with the guest over 2.4 Å from the site lies 1.00 eV lower, in rev-vdW-DF2 on the structures' mesh, and such structures weren't sought for themselves.", "rev-vdW-DF2": 4.95, "RPBE": 5.19, "BEEF-vdW": 4.8, "r²SCAN+rVV10": 5.29}, {"member": "Al at 0.0 and 4.4 Å in IrAl(110)", "note": "At 0.0 Å the guest lies 2.3 Å off the site, beside or over the vacancy, rather than in it. The state at 2.2 Å isn't the lowest that was found. A structure with the guest over 2.4 Å from the site lies 3.06 eV lower, in rev-vdW-DF2 on the structures' mesh, and such structures weren't sought for themselves.", "rev-vdW-DF2": 5.72, "RPBE": 6.09, "BEEF-vdW": 5.67, "r²SCAN+rVV10": 6.18}, {"member": "Al at 0.0 and 4.7 Å in Al(111)", "note": "At 0.0 Å the guest lies 2.2 Å off the site, beside or over the vacancy, rather than in it. At 4.7 Å the guest lies 1.5 Å off the site, beside or over the vacancy, rather than in it. The state at 2.4 Å isn't the lowest that was found. A structure with the guest over 2.4 Å from the site lies 0.33 eV lower, in rev-vdW-DF2 on the structures' mesh, and such structures weren't sought for themselves.", "rev-vdW-DF2": 0.03}, {"member": "Al at 0.0 and 4.7 Å in θ-CuAl₂(001)", "note": "At 0.0 Å the guest lies 2.4 Å off the site, beside or over the vacancy, rather than in it. At 4.7 Å the guest lies 2.0 Å off the site, beside or over the vacancy, rather than in it. The state at 0.0 Å isn't the lowest that was found. A structure with the guest over 2.4 Å from the site lies 0.04 eV lower, in rev-vdW-DF2 on the structures' mesh, and such structures weren't sought for themselves."}, {"member": "Al at 0.0 and 4.9 Å in Al₃Sc(111)", "note": "At 0.0 Å the guest lies 2.4 Å off the site, beside or over the vacancy, rather than in it. At 4.9 Å the guest lies 1.3 Å off the site, beside or over the vacancy, rather than in it."}, {"member": "Al at 0.0 and 5.4 Å in Al₃Ti(110)", "note": "At 0.0 Å the guest lies 1.9 Å off the site, beside or over the vacancy, rather than in it. At 5.4 Å the guest lies 1.1 Å off the site, beside or over the vacancy, rather than in it.", "rev-vdW-DF2": 2.0, "RPBE": 2.43, "BEEF-vdW": 2.25, "r²SCAN+rVV10": 2.24}, {"member": "Al at 0.0 and 5.5 Å in γ-TiAl(110)", "note": "At 0.0 Å the guest lies 2.4 Å off the site, beside or over the vacancy, rather than in it. At 5.5 Å the guest lies 1.2 Å off the site, beside or over the vacancy, rather than in it.", "rev-vdW-DF2": 1.57, "RPBE": 2.03, "BEEF-vdW": 1.83, "r²SCAN+rVV10": 1.75}, {"member": "Al at 0.0 and 5.7 Å in NiAl(100)", "note": "At 5.7 Å the guest lies 1.1 Å off the site, beside or over the vacancy, rather than in it. The clean slab may be a magnet, as its test with spin gave no usable energy. The state at 0.0 Å isn't the lowest that was found. A structure with the guest over 2.4 Å from the site lies 2.99 eV lower, in rev-vdW-DF2 on the structures' mesh, and such structures weren't sought for themselves.", "rev-vdW-DF2": 3.54, "RPBE": 3.82, "BEEF-vdW": 3.62, "r²SCAN+rVV10": 3.9}, {"member": "Al at 0.0 and 5.8 Å in RuAl(100)", "rev-vdW-DF2": 5.73, "RPBE": 6.07, "BEEF-vdW": 5.79, "r²SCAN+rVV10": 6.0}, {"member": "Co at 0.0 and 3.8 Å in CoSi₂(110)", "note": "At 0.0 Å the guest lies 2.4 Å off the site, beside or over the vacancy, rather than in it. At 3.8 Å the guest lies 1.1 Å off the site, beside or over the vacancy, rather than in it. The state at 1.9 Å isn't the lowest that was found. A structure with the guest over 2.4 Å from the site lies 1.43 eV lower, in rev-vdW-DF2 on the structures' mesh, and such structures weren't sought for themselves.", "rev-vdW-DF2": 2.4, "RPBE": 2.77, "BEEF-vdW": 2.52, "r²SCAN+rVV10": 2.34}, {"member": "Co at 0.0 and 4.0 Å in Co(0001)", "note": "At 0.0 Å the guest lies 2.1 Å off the site, beside or over the vacancy, rather than in it.", "rev-vdW-DF2": 3.24, "RPBE": 3.42, "BEEF-vdW": 3.16, "r²SCAN+rVV10": 2.92}, {"member": "Co at 0.1 and 4.3 Å in CoSi(100)", "note": "At 0.1 Å the guest lies 1.8 Å off the site, beside or over the vacancy, rather than in it. The clean slab may be a magnet, as its test with spin gave no usable energy. The state at 0.1 Å isn't the lowest that was found. A structure with the guest over 2.4 Å from the site lies 0.62 eV lower, in rev-vdW-DF2 on the structures' mesh, and such structures weren't sought for themselves.", "rev-vdW-DF2": 3.71, "RPBE": 4.15, "BEEF-vdW": 3.98, "r²SCAN+rVV10": 3.86}, {"member": "Co at 0.2 and 4.1 Å in CoAl(110)", "note": "At 0.2 Å the guest lies 2.2 Å off the site, beside or over the vacancy, rather than in it. At 4.1 Å the guest lies 0.8 Å off the site, beside or over the vacancy, rather than in it. The state at 0.2 Å may be a magnet, as its test with spin gave no usable energy. The state at 2.1 Å isn't the lowest that was found. A structure with the guest over 2.4 Å from the site lies 1.59 eV lower, in rev-vdW-DF2 on the structures' mesh, and such structures weren't sought for themselves.", "rev-vdW-DF2": 2.36, "RPBE": 2.78, "BEEF-vdW": 2.61, "r²SCAN+rVV10": 2.61}, {"member": "Co at 0.7 and 3.8 Å in CoSi₂(111)", "note": "At 3.8 Å the guest lies 1.1 Å off the site, beside or over the vacancy, rather than in it.", "rev-vdW-DF2": 2.6, "RPBE": 2.97, "BEEF-vdW": 2.78, "r²SCAN+rVV10": 2.51}, {"member": "Cu at 0.0 and 3.7 Å in Cu(110)", "rev-vdW-DF2": 1.84, "RPBE": 2.08, "BEEF-vdW": 1.7, "r²SCAN+rVV10": 1.86}, {"member": "Cu at 0.0 and 4.1 Å in Cu(111)", "note": "At 0.0 Å the guest lies 2.2 Å off the site, beside or over the vacancy, rather than in it.", "rev-vdW-DF2": 1.81, "RPBE": 2.05, "BEEF-vdW": 1.65, "r²SCAN+rVV10": 1.84}, {"member": "Cu at 0.0 and 5.4 Å in Cu(100)", "note": "At 0.0 Å the guest lies 2.3 Å off the site, beside or over the vacancy, rather than in it. The state at 1.8 Å isn't the lowest that was found. A structure with the guest over 2.4 Å from the site lies 1.33 eV lower, in rev-vdW-DF2 on the structures' mesh, and such structures weren't sought for themselves.", "rev-vdW-DF2": 1.84, "RPBE": 2.1, "BEEF-vdW": 1.7, "r²SCAN+rVV10": 1.88}, {"member": "Cu at 1.0 and 3.5 Å in θ-CuAl₂(001)", "note": "At 1.0 Å the guest lies 2.2 Å off the site, beside or over the vacancy, rather than in it. At 3.5 Å the guest lies 1.5 Å off the site, beside or over the vacancy, rather than in it."}, {"member": "Ir at 0.0 and 3.8 Å in Ir(100)", "note": "At 0.0 Å the guest lies 2.3 Å off the site, beside or over the vacancy, rather than in it.", "rev-vdW-DF2": 4.39, "RPBE": 4.66, "BEEF-vdW": 4.34, "r²SCAN+rVV10": 4.39}, {"member": "Ir at 0.0 and 4.4 Å in Ir(111)", "note": "At 0.0 Å the guest lies 2.3 Å off the site, beside or over the vacancy, rather than in it.", "rev-vdW-DF2": 4.56, "RPBE": 4.83, "BEEF-vdW": 4.51, "r²SCAN+rVV10": 4.63}, {"member": "Ir at 0.0 and 4.6 Å in Ir(211)", "note": "At 0.0 Å the guest lies 2.2 Å off the site, beside or over the vacancy, rather than in it. The state at 0.0 Å isn't the lowest that was found. A structure with the guest over 2.4 Å from the site lies 0.40 eV lower, in rev-vdW-DF2 on the structures' mesh, and such structures weren't sought for themselves. The state at 0.7 Å isn't the lowest that was found. A structure with the guest over 2.4 Å from the site lies 0.97 eV lower, in rev-vdW-DF2 on the structures' mesh, and such structures weren't sought for themselves.", "rev-vdW-DF2": 4.39, "RPBE": 4.66, "BEEF-vdW": 4.34, "r²SCAN+rVV10": 4.35}, {"member": "Ir at 0.3 and 4.4 Å in IrAl(110)", "note": "At 0.3 Å the guest lies 2.1 Å off the site, beside or over the vacancy, rather than in it.", "rev-vdW-DF2": 2.65, "RPBE": 3.09, "BEEF-vdW": 2.88, "r²SCAN+rVV10": 3.01}, {"member": "Ir at 0.6 and 3.5 Å in IrSi(011)", "note": "At 3.5 Å the guest lies 1.4 Å off the site, beside or over the vacancy, rather than in it.", "rev-vdW-DF2": 2.31, "RPBE": 2.75, "BEEF-vdW": 2.64, "r²SCAN+rVV10": 2.47}, {"member": "Mo at 0.0 and 4.0 Å in Mo(321)", "note": "At 0.0 Å the guest lies 1.9 Å off the site, beside or over the vacancy, rather than in it. At 4.0 Å the guest lies 1.0 Å off the site, beside or over the vacancy, rather than in it. The state at 0.0 Å isn't the lowest that was found. A structure with the guest over 2.4 Å from the site lies 0.09 eV lower, in rev-vdW-DF2 on the structures' mesh, and such structures weren't sought for themselves. The state at 0.7 Å isn't the lowest that was found. A structure with the guest over 2.4 Å from the site lies 0.69 eV lower, in rev-vdW-DF2 on the structures' mesh, and such structures weren't sought for themselves.", "rev-vdW-DF2": 3.66, "RPBE": 4.05, "BEEF-vdW": 3.82, "r²SCAN+rVV10": 3.76}, {"member": "Mo at 0.0 and 4.4 Å in Mo(110)", "note": "At 0.0 Å the guest lies 2.0 Å off the site, beside or over the vacancy, rather than in it. At 4.4 Å the guest lies 1.1 Å off the site, beside or over the vacancy, rather than in it. The state at 0.0 Å isn't the lowest that was found. A structure with the guest over 2.4 Å from the site lies 0.21 eV lower, in rev-vdW-DF2 on the structures' mesh, and such structures weren't sought for themselves. The state at 2.1 Å isn't the lowest that was found. A structure with the guest over 2.4 Å from the site lies 2.15 eV lower, in rev-vdW-DF2 on the structures' mesh, and such structures weren't sought for themselves.", "rev-vdW-DF2": 3.67, "RPBE": 4.04, "BEEF-vdW": 3.83, "r²SCAN+rVV10": 3.76}, {"member": "Mo at 0.0 and 4.6 Å in Mo(100)", "note": "At 0.0 Å the guest lies 1.5 Å off the site, beside or over the vacancy, rather than in it. At 4.6 Å the guest lies 1.0 Å off the site, beside or over the vacancy, rather than in it. The state at 0.0 Å isn't the lowest that was found. A structure with the guest over 2.4 Å from the site lies 0.90 eV lower, in rev-vdW-DF2 on the structures' mesh, and such structures weren't sought for themselves. The state at 1.4 Å isn't the lowest that was found. A structure with one of the film's atoms moved by over 1.5 Å lies 4.70 eV lower, in rev-vdW-DF2 on the structures' mesh, and such structures weren't sought for themselves.", "rev-vdW-DF2": 4.02, "RPBE": 4.42, "BEEF-vdW": 4.19, "r²SCAN+rVV10": 4.14}, {"member": "Mo at 0.0 and 5.2 Å in Mo(111)", "note": "At 5.2 Å the guest lies 1.1 Å off the site, beside or over the vacancy, rather than in it. The state at 2.5 Å has one of the film's atoms 1.2 Å off its site, so its energy includes that rearrangement. The state at 2.5 Å isn't the lowest that was found. A structure with one of the film's atoms moved by over 1.5 Å lies 4.86 eV lower, in rev-vdW-DF2 on the structures' mesh, and such structures weren't sought for themselves.", "rev-vdW-DF2": 3.77, "RPBE": 4.14, "BEEF-vdW": 3.92, "r²SCAN+rVV10": 3.85}, {"member": "Mo at 0.1 and 4.6 Å in tetragonal MoSi₂(110)", "note": "At 4.6 Å the guest lies 1.2 Å off the site, beside or over the vacancy, rather than in it.", "rev-vdW-DF2": 4.28, "RPBE": 4.78, "BEEF-vdW": 4.72, "r²SCAN+rVV10": 4.68}, {"member": "Mo at 0.6 and 4.1 Å in Mo₃Si(110)", "note": "At 0.6 Å the guest lies 1.7 Å off the site, beside or over the vacancy, rather than in it. The state at 0.6 Å isn't the lowest that was found. A structure with the guest over 2.4 Å from the site lies 0.98 eV lower, in rev-vdW-DF2 on the structures' mesh, and such structures weren't sought for themselves. The state at 1.5 Å isn't the lowest that was found. A structure with the guest over 2.4 Å from the site lies 0.59 eV lower, in rev-vdW-DF2 on the structures' mesh, and such structures weren't sought for themselves.", "rev-vdW-DF2": 3.23, "RPBE": 3.73, "BEEF-vdW": 3.46, "r²SCAN+rVV10": 3.49}, {"member": "Mo at 1.1 and 5.0 Å in tetragonal MoSi₂(112)", "note": "At 1.1 Å the guest lies 1.8 Å off the site, beside or over the vacancy, rather than in it. At 5.0 Å the guest lies 1.1 Å off the site, beside or over the vacancy, rather than in it. The state at 1.1 Å isn't the lowest that was found. A structure with the guest over 2.4 Å from the site lies 1.05 eV lower, in rev-vdW-DF2 on the structures' mesh, and such structures weren't sought for themselves.", "rev-vdW-DF2": 4.13, "RPBE": 4.62, "BEEF-vdW": 4.56, "r²SCAN+rVV10": 4.51}, {"member": "Mo at 1.2 and 4.6 Å in hexagonal MoSi₂(10-11)", "note": "At 1.2 Å the guest lies 2.1 Å off the site, beside or over the vacancy, rather than in it. At 4.6 Å the guest lies 1.1 Å off the site, beside or over the vacancy, rather than in it. The state at 1.2 Å isn't the lowest that was found. A structure with the guest over 2.4 Å from the site lies 0.68 eV lower, in rev-vdW-DF2 on the structures' mesh, and such structures weren't sought for themselves. The state at 2.4 Å isn't the lowest that was found. A structure with the guest over 2.4 Å from the site lies 1.74 eV lower, in rev-vdW-DF2 on the structures' mesh, and such structures weren't sought for themselves.", "rev-vdW-DF2": 3.54, "RPBE": 4.03, "BEEF-vdW": 3.94, "r²SCAN+rVV10": 3.83}, {"member": "N at 0.0 and 4.3 Å in TiN(100)", "note": "At 0.0 Å the guest lies 1.4 Å off the site, beside or over the vacancy, rather than in it. The state at 2.1 Å is 0.06 eV lower with spin in rev-vdW-DF2, with a moment of 1.1 μB. Every method's energy includes that gain, and the structure wasn't relaxed with it.", "rev-vdW-DF2": 1.74, "RPBE": 1.44, "BEEF-vdW": 1.45, "r²SCAN+rVV10": 1.73}, {"member": "N at 0.0 and 4.8 Å in ε-TaN(10-11)", "note": "The state at 0.0 Å isn't the lowest that was found. A structure with the guest over 2.4 Å from the site lies 0.73 eV lower, in rev-vdW-DF2 on the structures' mesh, and such structures weren't sought for themselves. The state at 2.4 Å is 0.03 eV lower with spin in rev-vdW-DF2, with a moment of 0.8 μB. Every method's energy includes that gain, and the structure wasn't relaxed with it. The state at 2.4 Å isn't the lowest that was found. A structure with the guest over 2.4 Å from the site lies 3.29 eV lower, in rev-vdW-DF2 on the structures' mesh, and such structures weren't sought for themselves.", "rev-vdW-DF2": 3.69, "RPBE": 3.55, "BEEF-vdW": 3.56, "r²SCAN+rVV10": 3.55}, {"member": "Nb at 0.0 and 4.6 Å in Nb(110)", "note": "At 4.6 Å the guest lies 1.2 Å off the site, beside or over the vacancy, rather than in it.", "rev-vdW-DF2": 1.8, "RPBE": 2.17, "BEEF-vdW": 1.97, "r²SCAN+rVV10": 1.61}, {"member": "Ni at 0.0 and 4.0 Å in Ni(111)", "note": "At 0.0 Å the guest lies 2.1 Å off the site, beside or over the vacancy, rather than in it.", "rev-vdW-DF2": 3.03, "RPBE": 3.27, "BEEF-vdW": 2.93, "r²SCAN+rVV10": 3.05}, {"member": "Ni at 0.0 and 4.4 Å in δ-Ni₂Si(100)", "note": "At 0.0 Å the guest lies 2.2 Å off the site, beside or over the vacancy, rather than in it. The clean slab may be a magnet, as its test with spin gave no usable energy.", "rev-vdW-DF2": 3.01, "RPBE": 3.37, "BEEF-vdW": 3.19, "r²SCAN+rVV10": 3.23}, {"member": "Ni at 0.0 and 5.2 Å in Ni(100)", "note": "At 0.0 Å the guest lies 2.3 Å off the site, beside or over the vacancy, rather than in it. The state at 1.7 Å isn't the lowest that was found. A structure with the guest over 2.4 Å from the site lies 2.07 eV lower, in rev-vdW-DF2 on the structures' mesh, and such structures weren't sought for themselves.", "rev-vdW-DF2": 2.97, "RPBE": 3.21, "BEEF-vdW": 2.87, "r²SCAN+rVV10": 2.96}, {"member": "Ni at 0.1 and 5.0 Å in NiSi(010)", "note": "At 5.0 Å the guest lies 1.0 Å off the site, beside or over the vacancy, rather than in it. The state at 1.6 Å isn't the lowest that was found. A structure with the guest over 2.4 Å from the site lies 3.05 eV lower, in rev-vdW-DF2 on the structures' mesh, and such structures weren't sought for themselves.", "rev-vdW-DF2": 3.19, "RPBE": 3.63, "BEEF-vdW": 3.42, "r²SCAN+rVV10": 3.41}, {"member": "Ni at 0.2 and 4.2 Å in NiAl(110)", "note": "At 0.2 Å the guest lies 2.0 Å off the site, beside or over the vacancy, rather than in it.", "rev-vdW-DF2": 1.62, "RPBE": 2.09, "BEEF-vdW": 1.88, "r²SCAN+rVV10": 1.84}, {"member": "Ni at 0.3 and 4.0 Å in NiSi(111)", "note": "At 4.0 Å the guest lies 1.0 Å off the site, beside or over the vacancy, rather than in it. The state at 0.5 Å has one of the film's atoms 1.2 Å off its site, so its energy includes that rearrangement. The state at 0.5 Å isn't the lowest that was found. A structure with the guest over 2.4 Å from the site lies 0.45 eV lower, in rev-vdW-DF2 on the structures' mesh, and such structures weren't sought for themselves. The state at 1.7 Å isn't the lowest that was found. A structure with the guest over 2.4 Å from the site lies 2.83 eV lower, in rev-vdW-DF2 on the structures' mesh, and such structures weren't sought for themselves.", "rev-vdW-DF2": 3.05, "RPBE": 3.47, "BEEF-vdW": 3.25, "r²SCAN+rVV10": 3.26}, {"member": "Ni at 0.7 and 3.8 Å in NiSi₂(111)", "note": "At 3.8 Å the guest lies 1.2 Å off the site, beside or over the vacancy, rather than in it.", "rev-vdW-DF2": 3.1, "RPBE": 3.51, "BEEF-vdW": 3.22, "r²SCAN+rVV10": 3.6}, {"member": "Ni at 1.4 and 4.3 Å in NiAl(100)", "note": "At 1.4 Å the guest lies 0.8 Å off the site, beside or over the vacancy, rather than in it. At 4.3 Å the guest lies 0.9 Å off the site, beside or over the vacancy, rather than in it. The clean slab may be a magnet, as its test with spin gave no usable energy. The state at 1.4 Å isn't the lowest that was found. A structure with the guest over 2.4 Å from the site lies 2.40 eV lower, in rev-vdW-DF2 on the structures' mesh, and such structures weren't sought for themselves.", "rev-vdW-DF2": 1.43, "RPBE": 1.88, "BEEF-vdW": 1.69, "r²SCAN+rVV10": 1.63}, {"member": "Pd at 0.0 and 3.9 Å in Pd(100)", "note": "The state at 1.9 Å isn't the lowest that was found. A structure with the guest over 2.4 Å from the site lies 1.27 eV lower, in rev-vdW-DF2 on the structures' mesh, and such structures weren't sought for themselves.", "rev-vdW-DF2": 2.64, "RPBE": 2.83, "BEEF-vdW": 2.46, "r²SCAN+rVV10": 2.51}, {"member": "Pd at 0.0 and 4.5 Å in Pd(111)", "note": "At 0.0 Å the guest lies 2.2 Å off the site, beside or over the vacancy, rather than in it.", "rev-vdW-DF2": 2.7, "RPBE": 2.88, "BEEF-vdW": 2.5, "r²SCAN+rVV10": 2.57}, {"member": "Pt at 0.0 and 4.6 Å in Pt(111)", "note": "At 0.0 Å the guest lies 2.3 Å off the site, beside or over the vacancy, rather than in it.", "rev-vdW-DF2": 2.96, "RPBE": 3.25, "BEEF-vdW": 2.9, "r²SCAN+rVV10": 2.86}, {"member": "Pt at 1.0 and 4.0 Å in PtSi(011)", "note": "At 4.0 Å the guest lies 1.1 Å off the site, beside or over the vacancy, rather than in it.", "rev-vdW-DF2": 2.11, "RPBE": 2.56, "BEEF-vdW": 2.31, "r²SCAN+rVV10": 2.27}, {"member": "Rh at 0.0 and 3.7 Å in Rh(100)", "note": "The state at 1.8 Å isn't the lowest that was found. A structure with the guest over 2.4 Å from the site lies 2.13 eV lower, in rev-vdW-DF2 on the structures' mesh, and such structures weren't sought for themselves.", "rev-vdW-DF2": 3.66, "RPBE": 3.84, "BEEF-vdW": 3.49, "r²SCAN+rVV10": 3.58}, {"member": "Rh at 0.0 and 4.3 Å in Rh(111)", "note": "At 0.0 Å the guest lies 2.2 Å off the site, beside or over the vacancy, rather than in it.", "rev-vdW-DF2": 3.85, "RPBE": 4.03, "BEEF-vdW": 3.67, "r²SCAN+rVV10": 3.78}, {"member": "Rh at 0.0 and 4.5 Å in Rh(211)", "note": "At 0.0 Å the guest lies 2.1 Å off the site, beside or over the vacancy, rather than in it. The state at 0.7 Å isn't the lowest that was found. A structure with the guest over 2.4 Å from the site lies 0.74 eV lower, in rev-vdW-DF2 on the structures' mesh, and such structures weren't sought for themselves.", "rev-vdW-DF2": 3.67, "RPBE": 3.87, "BEEF-vdW": 3.5, "r²SCAN+rVV10": 3.54}, {"member": "Rh at 0.0 and 5.2 Å in Rh(110)", "rev-vdW-DF2": 3.57, "RPBE": 3.77, "BEEF-vdW": 3.39, "r²SCAN+rVV10": 3.45}, {"member": "Rh at 0.2 and 4.3 Å in RhAl(110)", "note": "At 0.2 Å the guest lies 2.0 Å off the site, beside or over the vacancy, rather than in it. The state at 2.3 Å isn't the lowest that was found. A structure with the guest over 2.4 Å from the site lies 1.37 eV lower, in rev-vdW-DF2 on the structures' mesh, and such structures weren't sought for themselves.", "rev-vdW-DF2": 3.03, "RPBE": 3.44, "BEEF-vdW": 3.23, "r²SCAN+rVV10": 3.36}, {"member": "Ru at 0.0 and 3.9 Å in Ru(10-15)", "note": "At 0.0 Å the guest lies 2.1 Å off the site, beside or over the vacancy, rather than in it. The state at 0.8 Å isn't the lowest that was found. A structure with the guest over 2.4 Å from the site lies 0.59 eV lower, in rev-vdW-DF2 on the structures' mesh, and such structures weren't sought for themselves. The state at 2.3 Å isn't the lowest that was found. A structure with the guest over 2.4 Å from the site lies 2.53 eV lower, in rev-vdW-DF2 on the structures' mesh, and such structures weren't sought for themselves.", "rev-vdW-DF2": 4.42, "RPBE": 4.66, "BEEF-vdW": 4.34, "r²SCAN+rVV10": 4.39}, {"member": "Ru at 0.0 and 4.2 Å in Ru(0001)", "note": "At 0.0 Å the guest lies 2.2 Å off the site, beside or over the vacancy, rather than in it.", "rev-vdW-DF2": 4.35, "RPBE": 4.59, "BEEF-vdW": 4.27, "r²SCAN+rVV10": 4.31}, {"member": "Ru at 0.0 and 4.2 Å in RuAl(110)", "note": "At 0.0 Å the guest lies 2.3 Å off the site, beside or over the vacancy, rather than in it. At 4.2 Å the guest lies 0.9 Å off the site, beside or over the vacancy, rather than in it.", "rev-vdW-DF2": 2.33, "RPBE": 2.76, "BEEF-vdW": 2.59, "r²SCAN+rVV10": 2.57}, {"member": "Ru at 0.0 and 4.4 Å in Ru(10-11)", "note": "At 0.0 Å the guest lies 2.3 Å off the site, beside or over the vacancy, rather than in it.", "rev-vdW-DF2": 4.46, "RPBE": 4.68, "BEEF-vdW": 4.38, "r²SCAN+rVV10": 4.41}, {"member": "Ru at 0.0 and 4.6 Å in Ru(10-10)", "note": "At 0.0 Å the guest lies 2.1 Å off the site, beside or over the vacancy, rather than in it. The state at 0.7 Å isn't the lowest that was found. A structure with the guest over 2.4 Å from the site lies 0.21 eV lower, in rev-vdW-DF2 on the structures' mesh, and such structures weren't sought for themselves.", "rev-vdW-DF2": 4.41, "RPBE": 4.64, "BEEF-vdW": 4.32, "r²SCAN+rVV10": 4.38}, {"member": "Ru at 0.2 and 4.2 Å in CsCl-type RuSi(110)", "note": "At 0.2 Å the guest lies 2.3 Å off the site, beside or over the vacancy, rather than in it. At 4.2 Å the guest lies 0.9 Å off the site, beside or over the vacancy, rather than in it. The state at 2.2 Å isn't the lowest that was found. A structure with the guest over 2.4 Å from the site lies 2.40 eV lower, in rev-vdW-DF2 on the structures' mesh, and such structures weren't sought for themselves.", "rev-vdW-DF2": 3.94, "RPBE": 4.43, "BEEF-vdW": 4.3, "r²SCAN+rVV10": 4.4}, {"member": "Ru at 1.3 and 4.3 Å in RuAl(100)", "note": "At 1.3 Å the guest lies 1.0 Å off the site, beside or over the vacancy, rather than in it. At 4.3 Å the guest lies 0.9 Å off the site, beside or over the vacancy, rather than in it. The state at 1.3 Å isn't the lowest that was found. A structure with the guest over 2.4 Å from the site lies 2.61 eV lower, in rev-vdW-DF2 on the structures' mesh, and such structures weren't sought for themselves.", "rev-vdW-DF2": 2.08, "RPBE": 2.51, "BEEF-vdW": 2.33, "r²SCAN+rVV10": 2.28}, {"member": "Sc at 0.0 and 4.8 Å in ScSi(010)", "note": "At 0.0 Å the guest lies 1.5 Å off the site, beside or over the vacancy, rather than in it. At 4.8 Å the guest lies 2.2 Å off the site, beside or over the vacancy, rather than in it. The state at 0.0 Å may be a magnet, as its test with spin gave no usable energy. The state at 0.0 Å isn't the lowest that was found. A structure with the guest over 2.4 Å from the site lies 2.70 eV lower, in rev-vdW-DF2 on the structures' mesh, and such structures weren't sought for themselves.", "rev-vdW-DF2": 2.37, "RPBE": 2.58, "BEEF-vdW": 2.44, "r²SCAN+rVV10": 2.34}, {"member": "Sc at 0.2 and 4.9 Å in Al₃Sc(111)", "note": "At 0.2 Å the guest lies 2.2 Å off the site, beside or over the vacancy, rather than in it. At 4.9 Å the guest lies 1.6 Å off the site, beside or over the vacancy, rather than in it.", "rev-vdW-DF2": 2.27, "RPBE": 2.57, "BEEF-vdW": 2.48, "r²SCAN+rVV10": 2.51}, {"member": "Si at 0.0 and 3.2 Å in Mo₃Si(110)", "note": "At 0.0 Å the guest lies 1.7 Å off the site, beside or over the vacancy, rather than in it.", "rev-vdW-DF2": 4.76, "RPBE": 5.2, "BEEF-vdW": 4.95, "r²SCAN+rVV10": 4.97}, {"member": "Si at 0.0 and 3.8 Å in CoSi₂(110)", "note": "At 0.0 Å the guest lies 2.4 Å off the site, beside or over the vacancy, rather than in it. The state at 1.9 Å isn't the lowest that was found. A structure with the guest over 2.4 Å from the site lies 2.49 eV lower, in rev-vdW-DF2 on the structures' mesh, and such structures weren't sought for themselves.", "rev-vdW-DF2": 2.82, "RPBE": 3.11, "BEEF-vdW": 2.8, "r²SCAN+rVV10": 3.12}, {"member": "Si at 0.0 and 4.2 Å in CsCl-type RuSi(110)", "note": "At 0.0 Å the guest lies 2.4 Å off the site, beside or over the vacancy, rather than in it.", "rev-vdW-DF2": 3.7, "RPBE": 4.05, "BEEF-vdW": 3.68, "r²SCAN+rVV10": 3.77}, {"member": "Si at 0.0 and 4.2 Å in TaSi₂(10-12)", "note": "At 0.0 Å the guest lies 1.6 Å off the site, beside or over the vacancy, rather than in it.", "rev-vdW-DF2": 2.94, "RPBE": 3.38, "BEEF-vdW": 3.18, "r²SCAN+rVV10": 3.02}, {"member": "Si at 0.0 and 4.4 Å in C54-TiSi₂(111)", "note": "At 0.0 Å the guest lies 1.7 Å off the site, beside or over the vacancy, rather than in it.", "rev-vdW-DF2": 1.88, "RPBE": 2.26, "BEEF-vdW": 2.09, "r²SCAN+rVV10": 1.84}, {"member": "Si at 0.0 and 4.4 Å in CoSi(100)", "note": "At 0.0 Å the guest lies 1.5 Å off the site, beside or over the vacancy, rather than in it. The clean slab may be a magnet, as its test with spin gave no usable energy. The state at 0.6 Å isn't the lowest that was found. A structure with the guest over 2.4 Å from the site lies 0.60 eV lower, in rev-vdW-DF2 on the structures' mesh, and such structures weren't sought for themselves.", "rev-vdW-DF2": 4.37, "RPBE": 4.72, "BEEF-vdW": 4.5, "r²SCAN+rVV10": 4.67}, {"member": "Si at 0.0 and 4.4 Å in tetragonal MoSi₂(112)", "note": "At 0.0 Å the guest lies 2.1 Å off the site, beside or over the vacancy, rather than in it. The state at 0.5 Å isn't the lowest that was found. A structure with one of the film's atoms moved by over 1.5 Å lies 0.60 eV lower, in rev-vdW-DF2 on the structures' mesh, and such structures weren't sought for themselves.", "rev-vdW-DF2": 3.34, "RPBE": 3.76, "BEEF-vdW": 3.55, "r²SCAN+rVV10": 3.47}, {"member": "Si at 0.0 and 4.4 Å in tetragonal WSi₂(112)", "note": "At 0.0 Å the guest lies 2.3 Å off the site, beside or over the vacancy, rather than in it. The state at 0.5 Å has a whole plane of the film shifted sideways by 0.3 Å, so its energy may depend on the slab's size. The state at 0.5 Å isn't the lowest that was found. A structure with the guest over 2.4 Å from the site lies 0.25 eV lower, in rev-vdW-DF2 on the structures' mesh, and such structures weren't sought for themselves. The state at 2.5 Å isn't the lowest that was found. A structure with the guest over 2.4 Å from the site lies 2.68 eV lower, in rev-vdW-DF2 on the structures' mesh, and such structures weren't sought for themselves.", "rev-vdW-DF2": 3.33, "RPBE": 3.75, "BEEF-vdW": 3.55, "r²SCAN+rVV10": 3.48}, {"member": "Si at 0.0 and 4.5 Å in IrSi(011)", "note": "At 0.0 Å the guest lies 0.8 Å off the site, beside or over the vacancy, rather than in it. The state at 0.0 Å isn't the lowest that was found. A structure with one of the film's atoms moved by over 1.5 Å lies 0.85 eV lower, in rev-vdW-DF2 on the structures' mesh, and such structures weren't sought for themselves. The state at 1.5 Å isn't the lowest that was found. A structure with one of the film's atoms moved by over 1.5 Å lies 2.60 eV lower, in rev-vdW-DF2 on the structures' mesh, and such structures weren't sought for themselves.", "rev-vdW-DF2": 4.37, "RPBE": 4.66, "BEEF-vdW": 4.24, "r²SCAN+rVV10": 4.43}, {"member": "Si at 0.0 and 4.5 Å in hexagonal MoSi₂(10-11)", "note": "At 0.0 Å the guest lies 1.6 Å off the site, beside or over the vacancy, rather than in it. At 4.5 Å the guest lies 1.1 Å off the site, beside or over the vacancy, rather than in it. The state at 0.0 Å isn't the lowest that was found. A structure with the guest over 2.4 Å from the site lies 0.90 eV lower, in rev-vdW-DF2 on the structures' mesh, and such structures weren't sought for themselves. The state at 0.6 Å isn't the lowest that was found. A structure with one of the film's atoms moved by over 1.5 Å lies 1.14 eV lower, in rev-vdW-DF2 on the structures' mesh, and such structures weren't sought for themselves.", "rev-vdW-DF2": 3.21, "RPBE": 3.65, "BEEF-vdW": 3.47, "r²SCAN+rVV10": 3.26}, {"member": "Si at 0.0 and 4.5 Å in tetragonal MoSi₂(110)", "note": "At 0.0 Å the guest lies 2.3 Å off the site, beside or over the vacancy, rather than in it.", "rev-vdW-DF2": 3.29, "RPBE": 3.7, "BEEF-vdW": 3.49, "r²SCAN+rVV10": 3.46}, {"member": "Si at 0.0 and 4.6 Å in C54-TiSi₂(131)", "note": "At 0.0 Å the guest lies 2.0 Å off the site, beside or over the vacancy, rather than in it. The state at 0.5 Å isn't the lowest that was found. A structure with the guest over 2.4 Å from the site lies 1.11 eV lower, in rev-vdW-DF2 on the structures' mesh, and such structures weren't sought for themselves.", "rev-vdW-DF2": 1.89, "RPBE": 2.24, "BEEF-vdW": 2.07, "r²SCAN+rVV10": 1.84}, {"member": "Si at 0.0 and 4.6 Å in NiSi₂(111)", "note": "At 0.0 Å the guest lies 1.0 Å off the site, beside or over the vacancy, rather than in it. At 4.6 Å the guest lies 1.1 Å off the site, beside or over the vacancy, rather than in it.", "rev-vdW-DF2": 1.68, "RPBE": 1.99, "BEEF-vdW": 1.69, "r²SCAN+rVV10": 1.87}, {"member": "Si at 0.0 and 4.9 Å in NiSi(111)", "note": "At 0.0 Å the guest lies 2.3 Å off the site, beside or over the vacancy, rather than in it. The state at 0.0 Å isn't the lowest that was found. A structure with the guest over 2.4 Å from the site lies 0.55 eV lower, in rev-vdW-DF2 on the structures' mesh, and such structures weren't sought for themselves. The state at 0.3 Å isn't the lowest that was found. A structure with the guest over 2.4 Å from the site lies 0.98 eV lower, in rev-vdW-DF2 on the structures' mesh, and such structures weren't sought for themselves.", "rev-vdW-DF2": 2.71, "RPBE": 2.93, "BEEF-vdW": 2.61, "r²SCAN+rVV10": 2.66}, {"member": "Si at 0.0 and 5.0 Å in NiSi(010)", "note": "At 0.0 Å the guest lies 1.6 Å off the site, beside or over the vacancy, rather than in it. The state at 0.0 Å isn't the lowest that was found. A structure with the guest over 2.4 Å from the site lies 0.69 eV lower, in rev-vdW-DF2 on the structures' mesh, and such structures weren't sought for themselves. The state at 3.3 Å may be a magnet, as its test with spin gave no usable energy.", "rev-vdW-DF2": 2.71, "RPBE": 2.96, "BEEF-vdW": 2.63, "r²SCAN+rVV10": 2.67}, {"member": "Si at 0.0 and 5.0 Å in TiSi(210)", "note": "At 0.0 Å the guest lies 1.4 Å off the site, beside or over the vacancy, rather than in it. At 5.0 Å the guest lies 0.8 Å off the site, beside or over the vacancy, rather than in it.", "rev-vdW-DF2": 1.41, "RPBE": 1.78, "BEEF-vdW": 1.56, "r²SCAN+rVV10": 1.38}, {"member": "Si at 0.0 and 5.1 Å in PtSi(011)", "note": "At 0.0 Å the guest lies 1.8 Å off the site, beside or over the vacancy, rather than in it. The state at 0.0 Å isn't the lowest that was found. A structure with the guest over 2.4 Å from the site lies 2.16 eV lower, in rev-vdW-DF2 on the structures' mesh, and such structures weren't sought for themselves. The state at 1.9 Å isn't the lowest that was found. A structure with one of the film's atoms moved by over 1.5 Å lies 3.61 eV lower, in rev-vdW-DF2 on the structures' mesh, and such structures weren't sought for themselves.", "rev-vdW-DF2": 2.41, "RPBE": 2.58, "BEEF-vdW": 2.12, "r²SCAN+rVV10": 2.25}, {"member": "Si at 0.0 and 5.1 Å in Ti₅Si₃(0001)", "note": "At 0.0 Å the guest lies 1.3 Å off the site, beside or over the vacancy, rather than in it. At 5.1 Å the guest lies 0.9 Å off the site, beside or over the vacancy, rather than in it. The state at 0.0 Å isn't the lowest that was found. A structure with the guest over 2.4 Å from the site lies 1.03 eV lower, in rev-vdW-DF2 on the structures' mesh, and such structures weren't sought for themselves. The state at 5.1 Å may be a magnet, as its test with spin gave no usable energy.", "rev-vdW-DF2": 2.25, "RPBE": 2.63, "BEEF-vdW": 2.38, "r²SCAN+rVV10": 2.3}, {"member": "Si at 0.0 and 5.4 Å in C49-TiSi₂(021)", "note": "At 0.0 Å the guest lies 1.6 Å off the site, beside or over the vacancy, rather than in it.", "rev-vdW-DF2": 1.67, "RPBE": 1.97, "BEEF-vdW": 1.8, "r²SCAN+rVV10": 1.62}, {"member": "Si at 0.0 and 5.6 Å in ZrSi₂(021)", "note": "At 0.0 Å the guest lies 1.7 Å off the site, beside or over the vacancy, rather than in it.", "RPBE": 1.48, "BEEF-vdW": 1.24, "r²SCAN+rVV10": 1.03}, {"member": "Si at 0.0 and 6.1 Å in CoSi₂(111)", "note": "The state at 1.5 Å isn't the lowest that was found. A structure with the guest over 2.4 Å from the site lies 2.01 eV lower, in rev-vdW-DF2 on the structures' mesh, and such structures weren't sought for themselves.", "rev-vdW-DF2": 2.76, "RPBE": 3.07, "BEEF-vdW": 2.78, "r²SCAN+rVV10": 3.12}, {"member": "Si at 0.4 and 5.4 Å in ScSi(010)", "note": "At 0.4 Å the guest lies 2.0 Å off the site, beside or over the vacancy, rather than in it. At 5.4 Å the guest lies 1.1 Å off the site, beside or over the vacancy, rather than in it. The state at 0.4 Å may be a magnet, as its test with spin gave no usable energy."}, {"member": "Si at 0.6 and 3.5 Å in δ-Ni₂Si(100)", "note": "At 0.6 Å the guest lies 1.6 Å off the site, beside or over the vacancy, rather than in it. The clean slab may be a magnet, as its test with spin gave no usable energy.", "rev-vdW-DF2": 3.94, "RPBE": 4.14, "BEEF-vdW": 3.84, "r²SCAN+rVV10": 4.05}, {"member": "Ta at 0.6 and 3.7 Å in ε-TaN(10-11)", "note": "At 0.6 Å the guest lies 2.2 Å off the site, beside or over the vacancy, rather than in it. At 3.7 Å the guest lies 1.8 Å off the site, beside or over the vacancy, rather than in it. The state at 0.6 Å isn't the lowest that was found. A structure with the guest over 2.4 Å from the site lies 1.01 eV lower, in rev-vdW-DF2 on the structures' mesh, and such structures weren't sought for themselves. The state at 0.9 Å isn't the lowest that was found. A structure with the guest over 2.4 Å from the site lies 1.40 eV lower, in rev-vdW-DF2 on the structures' mesh, and such structures weren't sought for themselves. The state at 3.7 Å isn't the lowest that was found. A structure with one of the film's atoms moved by over 1.5 Å lies 0.52 eV lower, in rev-vdW-DF2 on the structures' mesh, and such structures weren't sought for themselves.", "rev-vdW-DF2": 3.78, "RPBE": 3.63, "BEEF-vdW": 3.4, "r²SCAN+rVV10": 3.63}, {"member": "Ta at 0.8 and 4.2 Å in TaSi₂(10-12)", "note": "At 0.8 Å the guest lies 1.7 Å off the site, beside or over the vacancy, rather than in it. At 4.2 Å the guest lies 1.1 Å off the site, beside or over the vacancy, rather than in it. The state at 0.8 Å isn't the lowest that was found. A structure with the guest over 2.4 Å from the site lies 0.95 eV lower, in rev-vdW-DF2 on the structures' mesh, and such structures weren't sought for themselves. The state at 1.2 Å isn't the lowest that was found. A structure with the guest over 2.4 Å from the site lies 1.17 eV lower, in rev-vdW-DF2 on the structures' mesh, and such structures weren't sought for themselves. The state at 3.3 Å has one of the film's atoms 1.4 Å off its site, so its energy includes that rearrangement. The state at 3.3 Å isn't the lowest that was found. A structure with the guest over 2.4 Å from the site lies 0.73 eV lower, in rev-vdW-DF2 on the structures' mesh, and such structures weren't sought for themselves.", "rev-vdW-DF2": 4.19, "RPBE": 4.6, "BEEF-vdW": 4.54, "r²SCAN+rVV10": 4.53}, {"member": "Ti at 0.0 and 4.5 Å in Ti(0001)", "note": "At 4.5 Å the guest lies 1.9 Å off the site, beside or over the vacancy, rather than in it. The clean slab is 0.02 eV lower with spin in rev-vdW-DF2, with a moment of 5.1 μB. Every method's energy includes that gain, and the structure wasn't relaxed with it. The state at 2.2 Å isn't the lowest that was found. A structure with one of the film's atoms moved by over 1.5 Å lies 2.38 eV lower, in rev-vdW-DF2 on the structures' mesh, and such structures weren't sought for themselves."}, {"member": "Ti at 0.0 and 4.6 Å in C54-TiSi₂(131)", "note": "At 0.0 Å the guest lies 2.1 Å off the site, beside or over the vacancy, rather than in it. At 4.6 Å the guest lies 1.4 Å off the site, beside or over the vacancy, rather than in it. The state at 0.0 Å isn't the lowest that was found. A structure with the guest over 2.4 Å from the site lies 0.25 eV lower, in rev-vdW-DF2 on the structures' mesh, and such structures weren't sought for themselves. The state at 2.8 Å has one of the film's atoms 1.3 Å off its site, so its energy includes that rearrangement. The state at 4.6 Å has one of the film's atoms 1.5 Å off its site, so its energy includes that rearrangement.", "rev-vdW-DF2": 4.17, "RPBE": 4.41, "BEEF-vdW": 4.43, "r²SCAN+rVV10": 4.3}, {"member": "Ti at 0.2 and 4.2 Å in TiN(100)", "note": "At 4.2 Å the guest lies 0.9 Å off the site, beside or over the vacancy, rather than in it. The state at 2.2 Å isn't the lowest that was found. A structure with one of the film's atoms moved by over 1.5 Å lies 0.69 eV lower, in rev-vdW-DF2 on the structures' mesh, and such structures weren't sought for themselves. The state at 4.2 Å may be a magnet, as its test with spin gave no usable energy.", "rev-vdW-DF2": 6.39, "RPBE": 6.17, "BEEF-vdW": 5.98, "r²SCAN+rVV10": 6.0}, {"member": "Ti at 0.2 and 5.1 Å in Ti₅Si₃(0001)", "note": "At 0.2 Å the guest lies 2.0 Å off the site, beside or over the vacancy, rather than in it. At 5.1 Å the guest lies 2.3 Å off the site, beside or over the vacancy, rather than in it. The state at 1.1 Å has a whole plane of the film shifted sideways by 0.3 Å, so its energy may depend on the slab's size. The state at 1.1 Å isn't the lowest that was found. A structure with the guest over 2.4 Å from the site lies 1.01 eV lower, in rev-vdW-DF2 on the structures' mesh, and such structures weren't sought for themselves.", "rev-vdW-DF2": 1.48, "RPBE": 1.96, "BEEF-vdW": 1.7, "r²SCAN+rVV10": 1.49}, {"member": "Ti at 0.4 and 5.1 Å in TiSi(210)", "note": "At 0.4 Å the guest lies 2.3 Å off the site, beside or over the vacancy, rather than in it. At 5.1 Å the guest lies 1.7 Å off the site, beside or over the vacancy, rather than in it. The state at 0.8 Å isn't the lowest that was found. A structure with the guest over 2.4 Å from the site lies 0.81 eV lower, in rev-vdW-DF2 on the structures' mesh, and such structures weren't sought for themselves.", "rev-vdW-DF2": 3.86, "RPBE": 4.25, "BEEF-vdW": 4.12, "r²SCAN+rVV10": 4.13}, {"member": "Ti at 1.0 and 4.5 Å in C49-TiSi₂(021)", "note": "At 1.0 Å the guest lies 1.5 Å off the site, beside or over the vacancy, rather than in it. At 4.5 Å the guest lies 1.1 Å off the site, beside or over the vacancy, rather than in it. The state at 1.0 Å isn't the lowest that was found. A structure with the guest over 2.4 Å from the site lies 1.44 eV lower, in rev-vdW-DF2 on the structures' mesh, and such structures weren't sought for themselves. The state at 1.3 Å has one of the film's atoms 1.4 Å off its site, so its energy includes that rearrangement. The state at 1.3 Å isn't the lowest that was found. A structure with the guest over 2.4 Å from the site lies 0.80 eV lower, in rev-vdW-DF2 on the structures' mesh, and such structures weren't sought for themselves.", "rev-vdW-DF2": 4.0, "RPBE": 4.33, "BEEF-vdW": 4.28, "r²SCAN+rVV10": 4.32}, {"member": "Ti at 1.0 and 4.7 Å in C54-TiSi₂(111)", "note": "At 1.0 Å the guest lies 2.3 Å off the site, beside or over the vacancy, rather than in it. At 4.7 Å the guest lies 1.4 Å off the site, beside or over the vacancy, rather than in it. The state at 1.8 Å isn't the lowest that was found. A structure with the guest over 2.4 Å from the site lies 0.62 eV lower, in rev-vdW-DF2 on the structures' mesh, and such structures weren't sought for themselves.", "rev-vdW-DF2": 4.31, "RPBE": 4.65, "BEEF-vdW": 4.59, "r²SCAN+rVV10": 4.56}, {"member": "Ti at 1.3 and 4.0 Å in Al₃Ti(110)", "note": "At 1.3 Å the guest lies 2.2 Å off the site, beside or over the vacancy, rather than in it. At 4.0 Å the guest lies 1.4 Å off the site, beside or over the vacancy, rather than in it. The state at 1.3 Å isn't the lowest that was found. A structure with the guest over 2.4 Å from the site lies 0.33 eV lower, in rev-vdW-DF2 on the structures' mesh, and such structures weren't sought for themselves.", "rev-vdW-DF2": 1.53, "RPBE": 1.95, "BEEF-vdW": 1.81, "r²SCAN+rVV10": 1.86}, {"member": "Ti at 1.3 and 4.2 Å in γ-TiAl(110)", "note": "At 1.3 Å the guest lies 2.2 Å off the site, beside or over the vacancy, rather than in it. At 4.2 Å the guest lies 1.1 Å off the site, beside or over the vacancy, rather than in it. The state at 1.3 Å isn't the lowest that was found. A structure with one of the film's atoms moved by over 1.5 Å lies 0.56 eV lower, in rev-vdW-DF2 on the structures' mesh, and such structures weren't sought for themselves.", "rev-vdW-DF2": 1.48, "RPBE": 1.85, "BEEF-vdW": 1.7, "r²SCAN+rVV10": 1.64}, {"member": "W at 0.0 and 4.4 Å in W(110)", "note": "At 0.0 Å the guest lies 2.0 Å off the site, beside or over the vacancy, rather than in it. At 4.4 Å the guest lies 0.9 Å off the site, beside or over the vacancy, rather than in it. The state at 0.0 Å isn't the lowest that was found. A structure with the guest over 2.4 Å from the site lies 0.19 eV lower, in rev-vdW-DF2 on the structures' mesh, and such structures weren't sought for themselves.", "rev-vdW-DF2": 4.61, "RPBE": 5.04, "BEEF-vdW": 4.89, "r²SCAN+rVV10": 4.92}, {"member": "W at 0.0 and 4.6 Å in W(100)", "note": "At 4.6 Å the guest lies 0.9 Å off the site, beside or over the vacancy, rather than in it. The state at 1.5 Å isn't the lowest that was found. A structure with one of the film's atoms moved by over 1.5 Å lies 5.85 eV lower, in rev-vdW-DF2 on the structures' mesh, and such structures weren't sought for themselves.", "rev-vdW-DF2": 4.95, "RPBE": 5.36, "BEEF-vdW": 5.21, "r²SCAN+rVV10": 5.2}, {"member": "W at 1.2 and 5.1 Å in tetragonal WSi₂(112)", "note": "At 5.1 Å the guest lies 1.1 Å off the site, beside or over the vacancy, rather than in it.", "rev-vdW-DF2": 3.56, "RPBE": 4.03, "BEEF-vdW": 3.98, "r²SCAN+rVV10": 3.86}, {"member": "Zr at 1.1 and 4.6 Å in ZrSi₂(021)", "note": "At 1.1 Å the guest lies 1.6 Å off the site, beside or over the vacancy, rather than in it. At 4.6 Å the guest lies 1.2 Å off the site, beside or over the vacancy, rather than in it. The state at 1.1 Å isn't the lowest that was found. A structure with the guest over 2.4 Å from the site lies 2.23 eV lower, in rev-vdW-DF2 on the structures' mesh, and such structures weren't sought for themselves.", "rev-vdW-DF2": 4.52, "RPBE": 4.77, "BEEF-vdW": 4.69, "r²SCAN+rVV10": 4.82}]}, {"quantity": "the energy at the outer site over that at the inner, in eV", "methods_and_checks": ["Plane-wave PAW DFT in VASP 6.6.1, with its usual datasets at 450 eV. rev-vdW-DF2 made the structures, from the proposals of the learned potential PET-MAD. RPBE, BEEF-vdW and r²SCAN+rVV10 are single points on those, with all lengths scaled to each one's own lattice. The face is an ideal one, in a small cell with no other defect, and energies are electronic unless they say otherwise. The outer site is that element's outermost, and the inner one the deepest that was calculated on the same sublattice, each with its depth under the face's outermost atoms. B, C, N, O, P, S, the halogens, Ga, As, In and Sb are counted from their hydrides less H2, H from H2, Mn from its free atom, and the rest from their solids. Our check against measurements, mostly quoted ones, had only lone atoms in pure metals, with no halogen and only two on a lattice site. It added the interstitials' zero-point energies. For the deepest H's energy against the enthalpy of solution in the bulk, in 14 cases (H), rev-vdW-DF2 was off by a mean 0.11 eV (24% of their mean size), and by 21% in the changes between them, which met our mark. The first figure is 42% in RPBE, 52% in BEEF-vdW and 23% in r²SCAN+rVV10. For the face's state against the deepest, beside the enthalpy of segregation, in 15 cases (C, S, Si and H), rev-vdW-DF2 was off by a mean 0.29 eV (23% of their mean size), and by 56% in the changes between them, which missed our mark. The first figure is 25% in RPBE, 25% in BEEF-vdW and 30% in r²SCAN+rVV10. Those on a lattice site were off by 0.70 eV (50%) and 0.75 eV (79%), against measurements that we had marked beforehand as weak."], "members": [{"member": "Al at 0.0 and 4.1 Å in CoAl(110)", "note": "At 0.0 Å the guest lies 2.2 Å off the site, beside or over the vacancy, rather than in it. At 4.1 Å the guest lies 1.0 Å off the site, beside or over the vacancy, rather than in it. The state at 2.1 Å is 0.03 eV lower with spin in rev-vdW-DF2, with a moment of 2.3 μB. Every method's energy includes that gain, and the structure wasn't relaxed with it.", "rev-vdW-DF2": -3.35, "RPBE": -3.57, "BEEF-vdW": -3.61, "r²SCAN+rVV10": -3.76}, {"member": "Al at 0.0 and 4.2 Å in RuAl(110)", "note": "At 0.0 Å the guest lies 2.4 Å off the site, beside or over the vacancy, rather than in it.", "rev-vdW-DF2": -3.57, "RPBE": -3.79, "BEEF-vdW": -3.75, "r²SCAN+rVV10": -3.73}, {"member": "Al at 0.0 and 4.3 Å in RhAl(110)", "note": "At 0.0 Å the guest lies 1.8 Å off the site, beside or over the vacancy, rather than in it. The state at 0.0 Å isn't the lowest that was found. A structure with the guest over 2.4 Å from the site lies 1.00 eV lower, in rev-vdW-DF2 on the structures' mesh, and such structures weren't sought for themselves.", "rev-vdW-DF2": -2.13, "RPBE": -2.38, "BEEF-vdW": -2.25, "r²SCAN+rVV10": -2.4}, {"member": "Al at 0.0 and 4.4 Å in IrAl(110)", "note": "At 0.0 Å the guest lies 2.3 Å off the site, beside or over the vacancy, rather than in it. The state at 2.2 Å isn't the lowest that was found. A structure with the guest over 2.4 Å from the site lies 3.06 eV lower, in rev-vdW-DF2 on the structures' mesh, and such structures weren't sought for themselves.", "rev-vdW-DF2": -3.25, "RPBE": -3.62, "BEEF-vdW": -3.49, "r²SCAN+rVV10": -3.66}, {"member": "Al at 0.0 and 4.7 Å in Al(111)", "note": "At 0.0 Å the guest lies 2.2 Å off the site, beside or over the vacancy, rather than in it. At 4.7 Å the guest lies 1.5 Å off the site, beside or over the vacancy, rather than in it. The state at 2.4 Å isn't the lowest that was found. A structure with the guest over 2.4 Å from the site lies 0.33 eV lower, in rev-vdW-DF2 on the structures' mesh, and such structures weren't sought for themselves.", "rev-vdW-DF2": -1.39, "RPBE": -1.56, "BEEF-vdW": -1.66, "r²SCAN+rVV10": -1.64}, {"member": "Al at 0.0 and 4.7 Å in θ-CuAl₂(001)", "note": "At 0.0 Å the guest lies 2.4 Å off the site, beside or over the vacancy, rather than in it. At 4.7 Å the guest lies 2.0 Å off the site, beside or over the vacancy, rather than in it. The state at 0.0 Å isn't the lowest that was found. A structure with the guest over 2.4 Å from the site lies 0.04 eV lower, in rev-vdW-DF2 on the structures' mesh, and such structures weren't sought for themselves.", "rev-vdW-DF2": -1.61, "RPBE": -1.74, "BEEF-vdW": -1.77, "r²SCAN+rVV10": -1.71}, {"member": "Al at 0.0 and 4.9 Å in Al₃Sc(111)", "note": "At 0.0 Å the guest lies 2.4 Å off the site, beside or over the vacancy, rather than in it. At 4.9 Å the guest lies 1.3 Å off the site, beside or over the vacancy, rather than in it.", "rev-vdW-DF2": -1.99, "RPBE": -2.1, "BEEF-vdW": -2.22, "r²SCAN+rVV10": -2.22}, {"member": "Al at 0.0 and 5.4 Å in Al₃Ti(110)", "note": "At 0.0 Å the guest lies 1.9 Å off the site, beside or over the vacancy, rather than in it. At 5.4 Å the guest lies 1.1 Å off the site, beside or over the vacancy, rather than in it.", "rev-vdW-DF2": -2.57, "RPBE": -2.73, "BEEF-vdW": -2.81, "r²SCAN+rVV10": -2.83}, {"member": "Al at 0.0 and 5.5 Å in γ-TiAl(110)", "note": "At 0.0 Å the guest lies 2.4 Å off the site, beside or over the vacancy, rather than in it. At 5.5 Å the guest lies 1.2 Å off the site, beside or over the vacancy, rather than in it.", "rev-vdW-DF2": -2.03, "RPBE": -2.17, "BEEF-vdW": -2.25, "r²SCAN+rVV10": -2.19}, {"member": "Al at 0.0 and 5.7 Å in NiAl(100)", "note": "At 5.7 Å the guest lies 1.1 Å off the site, beside or over the vacancy, rather than in it. The clean slab may be a magnet, as its test with spin gave no usable energy. The state at 0.0 Å isn't the lowest that was found. A structure with the guest over 2.4 Å from the site lies 2.99 eV lower, in rev-vdW-DF2 on the structures' mesh, and such structures weren't sought for themselves.", "rev-vdW-DF2": -1.92, "RPBE": -1.87, "BEEF-vdW": -1.98, "r²SCAN+rVV10": -2.03}, {"member": "Co at 0.0 and 3.8 Å in CoSi₂(110)", "note": "At 0.0 Å the guest lies 2.4 Å off the site, beside or over the vacancy, rather than in it. At 3.8 Å the guest lies 1.1 Å off the site, beside or over the vacancy, rather than in it. The state at 1.9 Å isn't the lowest that was found. A structure with the guest over 2.4 Å from the site lies 1.43 eV lower, in rev-vdW-DF2 on the structures' mesh, and such structures weren't sought for themselves.", "rev-vdW-DF2": -2.48, "RPBE": -2.55, "BEEF-vdW": -2.57, "r²SCAN+rVV10": -2.63}, {"member": "Co at 0.0 and 4.0 Å in Co(0001)", "note": "At 0.0 Å the guest lies 2.1 Å off the site, beside or over the vacancy, rather than in it.", "rev-vdW-DF2": -2.81, "RPBE": -2.83, "BEEF-vdW": -2.8, "r²SCAN+rVV10": -2.68}, {"member": "Co at 0.1 and 4.3 Å in CoSi(100)", "note": "At 0.1 Å the guest lies 1.8 Å off the site, beside or over the vacancy, rather than in it. The clean slab may be a magnet, as its test with spin gave no usable energy. The state at 0.1 Å isn't the lowest that was found. A structure with the guest over 2.4 Å from the site lies 0.62 eV lower, in rev-vdW-DF2 on the structures' mesh, and such structures weren't sought for themselves.", "rev-vdW-DF2": -3.85, "RPBE": -3.93, "BEEF-vdW": -3.94, "r²SCAN+rVV10": -4.14}, {"member": "Co at 0.2 and 4.1 Å in CoAl(110)", "note": "At 0.2 Å the guest lies 2.2 Å off the site, beside or over the vacancy, rather than in it. At 4.1 Å the guest lies 0.8 Å off the site, beside or over the vacancy, rather than in it. The state at 0.2 Å may be a magnet, as its test with spin gave no usable energy. The state at 2.1 Å isn't the lowest that was found. A structure with the guest over 2.4 Å from the site lies 1.59 eV lower, in rev-vdW-DF2 on the structures' mesh, and such structures weren't sought for themselves.", "rev-vdW-DF2": -3.17, "RPBE": -3.25, "BEEF-vdW": -3.28, "r²SCAN+rVV10": -3.61}, {"member": "Cu at 0.0 and 4.1 Å in Cu(111)", "note": "At 0.0 Å the guest lies 2.2 Å off the site, beside or over the vacancy, rather than in it.", "rev-vdW-DF2": -1.51, "RPBE": -1.63, "BEEF-vdW": -1.47, "r²SCAN+rVV10": -1.64}, {"member": "Cu at 0.0 and 5.4 Å in Cu(100)", "note": "At 0.0 Å the guest lies 2.3 Å off the site, beside or over the vacancy, rather than in it. The state at 1.8 Å isn't the lowest that was found. A structure with the guest over 2.4 Å from the site lies 1.33 eV lower, in rev-vdW-DF2 on the structures' mesh, and such structures weren't sought for themselves.", "rev-vdW-DF2": -1.92, "RPBE": -1.99, "BEEF-vdW": -1.83, "r²SCAN+rVV10": -2.13}, {"member": "Cu at 1.0 and 3.5 Å in θ-CuAl₂(001)", "note": "At 1.0 Å the guest lies 2.2 Å off the site, beside or over the vacancy, rather than in it. At 3.5 Å the guest lies 1.5 Å off the site, beside or over the vacancy, rather than in it.", "rev-vdW-DF2": -1.4, "RPBE": -1.52, "BEEF-vdW": -1.53, "r²SCAN+rVV10": -1.57}, {"member": "Ir at 0.0 and 3.8 Å in Ir(100)", "note": "At 0.0 Å the guest lies 2.3 Å off the site, beside or over the vacancy, rather than in it.", "rev-vdW-DF2": -3.69, "RPBE": -3.94, "BEEF-vdW": -3.75, "r²SCAN+rVV10": -3.83}, {"member": "Ir at 0.0 and 4.4 Å in Ir(111)", "note": "At 0.0 Å the guest lies 2.3 Å off the site, beside or over the vacancy, rather than in it.", "rev-vdW-DF2": -2.9, "RPBE": -3.03, "BEEF-vdW": -2.95, "r²SCAN+rVV10": -3.01}, {"member": "Ir at 0.0 and 4.6 Å in Ir(211)", "note": "At 0.0 Å the guest lies 2.2 Å off the site, beside or over the vacancy, rather than in it. The state at 0.0 Å isn't the lowest that was found. A structure with the guest over 2.4 Å from the site lies 0.40 eV lower, in rev-vdW-DF2 on the structures' mesh, and such structures weren't sought for themselves. The state at 0.7 Å isn't the lowest that was found. A structure with the guest over 2.4 Å from the site lies 0.97 eV lower, in rev-vdW-DF2 on the structures' mesh, and such structures weren't sought for themselves.", "rev-vdW-DF2": -4.11, "RPBE": -4.17, "BEEF-vdW": -4.08, "r²SCAN+rVV10": -4.22}, {"member": "Ir at 0.3 and 4.4 Å in IrAl(110)", "note": "At 0.3 Å the guest lies 2.1 Å off the site, beside or over the vacancy, rather than in it.", "rev-vdW-DF2": -2.77, "RPBE": -2.82, "BEEF-vdW": -2.82, "r²SCAN+rVV10": -3.01}, {"member": "Mo at 0.0 and 4.0 Å in Mo(321)", "note": "At 0.0 Å the guest lies 1.9 Å off the site, beside or over the vacancy, rather than in it. At 4.0 Å the guest lies 1.0 Å off the site, beside or over the vacancy, rather than in it. The state at 0.0 Å isn't the lowest that was found. A structure with the guest over 2.4 Å from the site lies 0.09 eV lower, in rev-vdW-DF2 on the structures' mesh, and such structures weren't sought for themselves. The state at 0.7 Å isn't the lowest that was found. A structure with the guest over 2.4 Å from the site lies 0.69 eV lower, in rev-vdW-DF2 on the structures' mesh, and such structures weren't sought for themselves.", "rev-vdW-DF2": -4.96, "RPBE": -5.1, "BEEF-vdW": -5.12, "r²SCAN+rVV10": -5.21}, {"member": "Mo at 0.0 and 4.4 Å in Mo(110)", "note": "At 0.0 Å the guest lies 2.0 Å off the site, beside or over the vacancy, rather than in it. At 4.4 Å the guest lies 1.1 Å off the site, beside or over the vacancy, rather than in it. The state at 0.0 Å isn't the lowest that was found. A structure with the guest over 2.4 Å from the site lies 0.21 eV lower, in rev-vdW-DF2 on the structures' mesh, and such structures weren't sought for themselves. The state at 2.1 Å isn't the lowest that was found. A structure with the guest over 2.4 Å from the site lies 2.15 eV lower, in rev-vdW-DF2 on the structures' mesh, and such structures weren't sought for themselves.", "rev-vdW-DF2": -3.86, "RPBE": -4.0, "BEEF-vdW": -4.03, "r²SCAN+rVV10": -3.98}, {"member": "Mo at 0.0 and 4.6 Å in Mo(100)", "note": "At 0.0 Å the guest lies 1.5 Å off the site, beside or over the vacancy, rather than in it. At 4.6 Å the guest lies 1.0 Å off the site, beside or over the vacancy, rather than in it. The state at 0.0 Å isn't the lowest that was found. A structure with the guest over 2.4 Å from the site lies 0.90 eV lower, in rev-vdW-DF2 on the structures' mesh, and such structures weren't sought for themselves. The state at 1.4 Å isn't the lowest that was found. A structure with one of the film's atoms moved by over 1.5 Å lies 4.70 eV lower, in rev-vdW-DF2 on the structures' mesh, and such structures weren't sought for themselves.", "rev-vdW-DF2": -4.51, "RPBE": -4.59, "BEEF-vdW": -4.65, "r²SCAN+rVV10": -4.71}, {"member": "Mo at 0.6 and 4.1 Å in Mo₃Si(110)", "note": "At 0.6 Å the guest lies 1.7 Å off the site, beside or over the vacancy, rather than in it. The state at 0.6 Å isn't the lowest that was found. A structure with the guest over 2.4 Å from the site lies 0.98 eV lower, in rev-vdW-DF2 on the structures' mesh, and such structures weren't sought for themselves. The state at 1.5 Å isn't the lowest that was found. A structure with the guest over 2.4 Å from the site lies 0.59 eV lower, in rev-vdW-DF2 on the structures' mesh, and such structures weren't sought for themselves.", "rev-vdW-DF2": -1.76, "RPBE": -1.85, "BEEF-vdW": -1.83, "r²SCAN+rVV10": -1.86}, {"member": "Mo at 1.1 and 5.0 Å in tetragonal MoSi₂(112)", "note": "At 1.1 Å the guest lies 1.8 Å off the site, beside or over the vacancy, rather than in it. At 5.0 Å the guest lies 1.1 Å off the site, beside or over the vacancy, rather than in it. The state at 1.1 Å isn't the lowest that was found. A structure with the guest over 2.4 Å from the site lies 1.05 eV lower, in rev-vdW-DF2 on the structures' mesh, and such structures weren't sought for themselves.", "rev-vdW-DF2": -1.65, "RPBE": -1.68, "BEEF-vdW": -1.87, "r²SCAN+rVV10": -1.69}, {"member": "Mo at 1.2 and 4.6 Å in hexagonal MoSi₂(10-11)", "note": "At 1.2 Å the guest lies 2.1 Å off the site, beside or over the vacancy, rather than in it. At 4.6 Å the guest lies 1.1 Å off the site, beside or over the vacancy, rather than in it. The state at 1.2 Å isn't the lowest that was found. A structure with the guest over 2.4 Å from the site lies 0.68 eV lower, in rev-vdW-DF2 on the structures' mesh, and such structures weren't sought for themselves. The state at 2.4 Å isn't the lowest that was found. A structure with the guest over 2.4 Å from the site lies 1.74 eV lower, in rev-vdW-DF2 on the structures' mesh, and such structures weren't sought for themselves.", "rev-vdW-DF2": -2.08, "RPBE": -2.25, "BEEF-vdW": -2.33, "r²SCAN+rVV10": -2.22}, {"member": "N at 0.0 and 4.3 Å in TiN(100)", "note": "At 0.0 Å the guest lies 1.4 Å off the site, beside or over the vacancy, rather than in it. The state at 2.1 Å is 0.06 eV lower with spin in rev-vdW-DF2, with a moment of 1.1 μB. Every method's energy includes that gain, and the structure wasn't relaxed with it.", "rev-vdW-DF2": -1.36, "RPBE": -1.42, "BEEF-vdW": -1.33, "r²SCAN+rVV10": -1.36}, {"member": "N at 0.0 and 4.8 Å in ε-TaN(10-11)", "note": "The state at 0.0 Å isn't the lowest that was found. A structure with the guest over 2.4 Å from the site lies 0.73 eV lower, in rev-vdW-DF2 on the structures' mesh, and such structures weren't sought for themselves. The state at 2.4 Å is 0.03 eV lower with spin in rev-vdW-DF2, with a moment of 0.8 μB. Every method's energy includes that gain, and the structure wasn't relaxed with it. The state at 2.4 Å isn't the lowest that was found. A structure with the guest over 2.4 Å from the site lies 3.29 eV lower, in rev-vdW-DF2 on the structures' mesh, and such structures weren't sought for themselves.", "rev-vdW-DF2": -3.03, "RPBE": -2.89, "BEEF-vdW": -2.9, "r²SCAN+rVV10": -3.02}, {"member": "Ni at 0.0 and 4.0 Å in Ni(111)", "note": "At 0.0 Å the guest lies 2.1 Å off the site, beside or over the vacancy, rather than in it.", "rev-vdW-DF2": -2.51, "RPBE": -2.59, "BEEF-vdW": -2.5, "r²SCAN+rVV10": -2.69}, {"member": "Ni at 0.0 and 4.4 Å in δ-Ni₂Si(100)", "note": "At 0.0 Å the guest lies 2.2 Å off the site, beside or over the vacancy, rather than in it. The clean slab may be a magnet, as its test with spin gave no usable energy.", "rev-vdW-DF2": -3.79, "RPBE": -3.91, "BEEF-vdW": -3.93, "r²SCAN+rVV10": -4.13}, {"member": "Ni at 0.0 and 5.2 Å in Ni(100)", "note": "At 0.0 Å the guest lies 2.3 Å off the site, beside or over the vacancy, rather than in it. The state at 1.7 Å isn't the lowest that was found. A structure with the guest over 2.4 Å from the site lies 2.07 eV lower, in rev-vdW-DF2 on the structures' mesh, and such structures weren't sought for themselves.", "rev-vdW-DF2": -3.06, "RPBE": -3.11, "BEEF-vdW": -2.99, "r²SCAN+rVV10": -3.57}, {"member": "Ni at 0.2 and 4.2 Å in NiAl(110)", "note": "At 0.2 Å the guest lies 2.0 Å off the site, beside or over the vacancy, rather than in it.", "rev-vdW-DF2": -2.17, "RPBE": -2.26, "BEEF-vdW": -2.3, "r²SCAN+rVV10": -2.45}, {"member": "Ni at 1.4 and 4.3 Å in NiAl(100)", "note": "At 1.4 Å the guest lies 0.8 Å off the site, beside or over the vacancy, rather than in it. At 4.3 Å the guest lies 0.9 Å off the site, beside or over the vacancy, rather than in it. The clean slab may be a magnet, as its test with spin gave no usable energy. The state at 1.4 Å isn't the lowest that was found. A structure with the guest over 2.4 Å from the site lies 2.40 eV lower, in rev-vdW-DF2 on the structures' mesh, and such structures weren't sought for themselves.", "rev-vdW-DF2": -0.14, "RPBE": -0.11, "r²SCAN+rVV10": -0.06}, {"member": "Pd at 0.0 and 4.5 Å in Pd(111)", "note": "At 0.0 Å the guest lies 2.2 Å off the site, beside or over the vacancy, rather than in it.", "rev-vdW-DF2": -1.51, "RPBE": -1.61, "BEEF-vdW": -1.45, "r²SCAN+rVV10": -1.49}, {"member": "Pt at 0.0 and 4.6 Å in Pt(111)", "note": "At 0.0 Å the guest lies 2.3 Å off the site, beside or over the vacancy, rather than in it.", "rev-vdW-DF2": -1.46, "RPBE": -1.66, "BEEF-vdW": -1.52, "r²SCAN+rVV10": -1.46}, {"member": "Rh at 0.0 and 4.3 Å in Rh(111)", "note": "At 0.0 Å the guest lies 2.2 Å off the site, beside or over the vacancy, rather than in it.", "rev-vdW-DF2": -2.71, "RPBE": -2.78, "BEEF-vdW": -2.66, "r²SCAN+rVV10": -2.74}, {"member": "Rh at 0.0 and 4.5 Å in Rh(211)", "note": "At 0.0 Å the guest lies 2.1 Å off the site, beside or over the vacancy, rather than in it. The state at 0.7 Å isn't the lowest that was found. A structure with the guest over 2.4 Å from the site lies 0.74 eV lower, in rev-vdW-DF2 on the structures' mesh, and such structures weren't sought for themselves.", "rev-vdW-DF2": -3.69, "RPBE": -3.68, "BEEF-vdW": -3.52, "r²SCAN+rVV10": -3.74}, {"member": "Rh at 0.2 and 4.3 Å in RhAl(110)", "note": "At 0.2 Å the guest lies 2.0 Å off the site, beside or over the vacancy, rather than in it. The state at 2.3 Å isn't the lowest that was found. A structure with the guest over 2.4 Å from the site lies 1.37 eV lower, in rev-vdW-DF2 on the structures' mesh, and such structures weren't sought for themselves.", "rev-vdW-DF2": -2.67, "RPBE": -2.69, "BEEF-vdW": -2.72, "r²SCAN+rVV10": -2.89}, {"member": "Ru at 0.0 and 3.9 Å in Ru(10-15)", "note": "At 0.0 Å the guest lies 2.1 Å off the site, beside or over the vacancy, rather than in it. The state at 0.8 Å isn't the lowest that was found. A structure with the guest over 2.4 Å from the site lies 0.59 eV lower, in rev-vdW-DF2 on the structures' mesh, and such structures weren't sought for themselves. The state at 2.3 Å isn't the lowest that was found. A structure with the guest over 2.4 Å from the site lies 2.53 eV lower, in rev-vdW-DF2 on the structures' mesh, and such structures weren't sought for themselves.", "rev-vdW-DF2": -4.75, "RPBE": -4.76, "BEEF-vdW": -4.67, "r²SCAN+rVV10": -4.83}, {"member": "Ru at 0.0 and 4.2 Å in Ru(0001)", "note": "At 0.0 Å the guest lies 2.2 Å off the site, beside or over the vacancy, rather than in it.", "rev-vdW-DF2": -3.57, "RPBE": -3.66, "BEEF-vdW": -3.58, "r²SCAN+rVV10": -3.63}, {"member": "Ru at 0.0 and 4.2 Å in RuAl(110)", "note": "At 0.0 Å the guest lies 2.3 Å off the site, beside or over the vacancy, rather than in it. At 4.2 Å the guest lies 0.9 Å off the site, beside or over the vacancy, rather than in it.", "rev-vdW-DF2": -3.25, "RPBE": -3.27, "BEEF-vdW": -3.28, "r²SCAN+rVV10": -3.46}, {"member": "Ru at 0.0 and 4.4 Å in Ru(10-11)", "note": "At 0.0 Å the guest lies 2.3 Å off the site, beside or over the vacancy, rather than in it.", "rev-vdW-DF2": -4.27, "RPBE": -4.33, "BEEF-vdW": -4.23, "r²SCAN+rVV10": -4.36}, {"member": "Ru at 0.0 and 4.6 Å in Ru(10-10)", "note": "At 0.0 Å the guest lies 2.1 Å off the site, beside or over the vacancy, rather than in it. The state at 0.7 Å isn't the lowest that was found. A structure with the guest over 2.4 Å from the site lies 0.21 eV lower, in rev-vdW-DF2 on the structures' mesh, and such structures weren't sought for themselves.", "rev-vdW-DF2": -4.06, "RPBE": -4.07, "BEEF-vdW": -4.01, "r²SCAN+rVV10": -4.11}, {"member": "Ru at 0.2 and 4.2 Å in CsCl-type RuSi(110)", "note": "At 0.2 Å the guest lies 2.3 Å off the site, beside or over the vacancy, rather than in it. At 4.2 Å the guest lies 0.9 Å off the site, beside or over the vacancy, rather than in it. The state at 2.2 Å isn't the lowest that was found. A structure with the guest over 2.4 Å from the site lies 2.40 eV lower, in rev-vdW-DF2 on the structures' mesh, and such structures weren't sought for themselves.", "rev-vdW-DF2": -3.41, "RPBE": -3.59, "BEEF-vdW": -3.57, "r²SCAN+rVV10": -3.75}, {"member": "Ru at 1.3 and 4.3 Å in RuAl(100)", "note": "At 1.3 Å the guest lies 1.0 Å off the site, beside or over the vacancy, rather than in it. At 4.3 Å the guest lies 0.9 Å off the site, beside or over the vacancy, rather than in it. The state at 1.3 Å isn't the lowest that was found. A structure with the guest over 2.4 Å from the site lies 2.61 eV lower, in rev-vdW-DF2 on the structures' mesh, and such structures weren't sought for themselves.", "rev-vdW-DF2": 0.07, "RPBE": 0.2, "BEEF-vdW": 0.12}, {"member": "Sc at 0.0 and 4.8 Å in ScSi(010)", "note": "At 0.0 Å the guest lies 1.5 Å off the site, beside or over the vacancy, rather than in it. At 4.8 Å the guest lies 2.2 Å off the site, beside or over the vacancy, rather than in it. The state at 0.0 Å may be a magnet, as its test with spin gave no usable energy. The state at 0.0 Å isn't the lowest that was found. A structure with the guest over 2.4 Å from the site lies 2.70 eV lower, in rev-vdW-DF2 on the structures' mesh, and such structures weren't sought for themselves.", "rev-vdW-DF2": 0.0, "RPBE": 0.09, "BEEF-vdW": 0.08}, {"member": "Sc at 0.2 and 4.9 Å in Al₃Sc(111)", "note": "At 0.2 Å the guest lies 2.2 Å off the site, beside or over the vacancy, rather than in it. At 4.9 Å the guest lies 1.6 Å off the site, beside or over the vacancy, rather than in it.", "rev-vdW-DF2": -1.78, "RPBE": -1.79, "BEEF-vdW": -1.95, "r²SCAN+rVV10": -1.95}, {"member": "Si at 0.0 and 3.2 Å in Mo₃Si(110)", "note": "At 0.0 Å the guest lies 1.7 Å off the site, beside or over the vacancy, rather than in it.", "rev-vdW-DF2": -3.56, "RPBE": -3.79, "BEEF-vdW": -3.77, "r²SCAN+rVV10": -3.73}, {"member": "Si at 0.0 and 3.8 Å in CoSi₂(110)", "note": "At 0.0 Å the guest lies 2.4 Å off the site, beside or over the vacancy, rather than in it. The state at 1.9 Å isn't the lowest that was found. A structure with the guest over 2.4 Å from the site lies 2.49 eV lower, in rev-vdW-DF2 on the structures' mesh, and such structures weren't sought for themselves.", "rev-vdW-DF2": -2.62, "RPBE": -2.91, "BEEF-vdW": -2.8, "r²SCAN+rVV10": -2.89}, {"member": "Si at 0.0 and 4.2 Å in CsCl-type RuSi(110)", "note": "At 0.0 Å the guest lies 2.4 Å off the site, beside or over the vacancy, rather than in it.", "rev-vdW-DF2": -2.27, "RPBE": -2.67, "BEEF-vdW": -2.5, "r²SCAN+rVV10": -2.4}, {"member": "Si at 0.0 and 4.2 Å in TaSi₂(10-12)", "note": "At 0.0 Å the guest lies 1.6 Å off the site, beside or over the vacancy, rather than in it.", "rev-vdW-DF2": -3.45, "RPBE": -3.65, "BEEF-vdW": -3.68, "r²SCAN+rVV10": -3.65}, {"member": "Si at 0.0 and 4.4 Å in C54-TiSi₂(111)", "note": "At 0.0 Å the guest lies 1.7 Å off the site, beside or over the vacancy, rather than in it.", "rev-vdW-DF2": -2.8, "RPBE": -2.99, "BEEF-vdW": -3.0, "r²SCAN+rVV10": -2.9}, {"member": "Si at 0.0 and 4.4 Å in CoSi(100)", "note": "At 0.0 Å the guest lies 1.5 Å off the site, beside or over the vacancy, rather than in it. The clean slab may be a magnet, as its test with spin gave no usable energy. The state at 0.6 Å isn't the lowest that was found. A structure with the guest over 2.4 Å from the site lies 0.60 eV lower, in rev-vdW-DF2 on the structures' mesh, and such structures weren't sought for themselves.", "rev-vdW-DF2": -2.84, "RPBE": -3.05, "BEEF-vdW": -3.06, "r²SCAN+rVV10": -3.1}, {"member": "Si at 0.0 and 4.4 Å in tetragonal MoSi₂(112)", "note": "At 0.0 Å the guest lies 2.1 Å off the site, beside or over the vacancy, rather than in it. The state at 0.5 Å isn't the lowest that was found. A structure with one of the film's atoms moved by over 1.5 Å lies 0.60 eV lower, in rev-vdW-DF2 on the structures' mesh, and such structures weren't sought for themselves.", "rev-vdW-DF2": -3.47, "RPBE": -3.73, "BEEF-vdW": -3.71, "r²SCAN+rVV10": -3.69}, {"member": "Si at 0.0 and 4.4 Å in tetragonal WSi₂(112)", "note": "At 0.0 Å the guest lies 2.3 Å off the site, beside or over the vacancy, rather than in it. The state at 0.5 Å has a whole plane of the film shifted sideways by 0.3 Å, so its energy may depend on the slab's size. The state at 0.5 Å isn't the lowest that was found. A structure with the guest over 2.4 Å from the site lies 0.25 eV lower, in rev-vdW-DF2 on the structures' mesh, and such structures weren't sought for themselves. The state at 2.5 Å isn't the lowest that was found. A structure with the guest over 2.4 Å from the site lies 2.68 eV lower, in rev-vdW-DF2 on the structures' mesh, and such structures weren't sought for themselves.", "rev-vdW-DF2": -3.54, "RPBE": -3.8, "BEEF-vdW": -3.79, "r²SCAN+rVV10": -3.81}, {"member": "Si at 0.0 and 4.5 Å in IrSi(011)", "note": "At 0.0 Å the guest lies 0.8 Å off the site, beside or over the vacancy, rather than in it. The state at 0.0 Å isn't the lowest that was found. A structure with one of the film's atoms moved by over 1.5 Å lies 0.85 eV lower, in rev-vdW-DF2 on the structures' mesh, and such structures weren't sought for themselves. The state at 1.5 Å isn't the lowest that was found. A structure with one of the film's atoms moved by over 1.5 Å lies 2.60 eV lower, in rev-vdW-DF2 on the structures' mesh, and such structures weren't sought for themselves.", "rev-vdW-DF2": -1.92, "RPBE": -1.99, "BEEF-vdW": -1.93, "r²SCAN+rVV10": -1.9}, {"member": "Si at 0.0 and 4.5 Å in hexagonal MoSi₂(10-11)", "note": "At 0.0 Å the guest lies 1.6 Å off the site, beside or over the vacancy, rather than in it. At 4.5 Å the guest lies 1.1 Å off the site, beside or over the vacancy, rather than in it. The state at 0.0 Å isn't the lowest that was found. A structure with the guest over 2.4 Å from the site lies 0.90 eV lower, in rev-vdW-DF2 on the structures' mesh, and such structures weren't sought for themselves. The state at 0.6 Å isn't the lowest that was found. A structure with one of the film's atoms moved by over 1.5 Å lies 1.14 eV lower, in rev-vdW-DF2 on the structures' mesh, and such structures weren't sought for themselves.", "rev-vdW-DF2": -2.82, "RPBE": -3.05, "BEEF-vdW": -3.1, "r²SCAN+rVV10": -2.88}, {"member": "Si at 0.0 and 4.5 Å in tetragonal MoSi₂(110)", "note": "At 0.0 Å the guest lies 2.3 Å off the site, beside or over the vacancy, rather than in it.", "rev-vdW-DF2": -3.23, "RPBE": -3.47, "BEEF-vdW": -3.5, "r²SCAN+rVV10": -3.48}, {"member": "Si at 0.0 and 4.6 Å in C54-TiSi₂(131)", "note": "At 0.0 Å the guest lies 2.0 Å off the site, beside or over the vacancy, rather than in it. The state at 0.5 Å isn't the lowest that was found. A structure with the guest over 2.4 Å from the site lies 1.11 eV lower, in rev-vdW-DF2 on the structures' mesh, and such structures weren't sought for themselves.", "rev-vdW-DF2": -3.44, "RPBE": -3.59, "BEEF-vdW": -3.67, "r²SCAN+rVV10": -3.59}, {"member": "Si at 0.0 and 4.6 Å in NiSi₂(111)", "note": "At 0.0 Å the guest lies 1.0 Å off the site, beside or over the vacancy, rather than in it. At 4.6 Å the guest lies 1.1 Å off the site, beside or over the vacancy, rather than in it.", "rev-vdW-DF2": -0.75, "RPBE": -0.89, "BEEF-vdW": -0.85}, {"member": "Si at 0.0 and 4.9 Å in NiSi(111)", "note": "At 0.0 Å the guest lies 2.3 Å off the site, beside or over the vacancy, rather than in it. The state at 0.0 Å isn't the lowest that was found. A structure with the guest over 2.4 Å from the site lies 0.55 eV lower, in rev-vdW-DF2 on the structures' mesh, and such structures weren't sought for themselves. The state at 0.3 Å isn't the lowest that was found. A structure with the guest over 2.4 Å from the site lies 0.98 eV lower, in rev-vdW-DF2 on the structures' mesh, and such structures weren't sought for themselves.", "rev-vdW-DF2": -2.58, "RPBE": -2.77, "BEEF-vdW": -2.66, "r²SCAN+rVV10": -2.66}, {"member": "Si at 0.0 and 5.0 Å in NiSi(010)", "note": "At 0.0 Å the guest lies 1.6 Å off the site, beside or over the vacancy, rather than in it. The state at 0.0 Å isn't the lowest that was found. A structure with the guest over 2.4 Å from the site lies 0.69 eV lower, in rev-vdW-DF2 on the structures' mesh, and such structures weren't sought for themselves. The state at 3.3 Å may be a magnet, as its test with spin gave no usable energy.", "rev-vdW-DF2": -2.37, "RPBE": -2.58, "BEEF-vdW": -2.49, "r²SCAN+rVV10": -2.47}, {"member": "Si at 0.0 and 5.0 Å in TiSi(210)", "note": "At 0.0 Å the guest lies 1.4 Å off the site, beside or over the vacancy, rather than in it. At 5.0 Å the guest lies 0.8 Å off the site, beside or over the vacancy, rather than in it.", "rev-vdW-DF2": -1.62, "RPBE": -1.75, "BEEF-vdW": -1.8, "r²SCAN+rVV10": -1.61}, {"member": "Si at 0.0 and 5.1 Å in PtSi(011)", "note": "At 0.0 Å the guest lies 1.8 Å off the site, beside or over the vacancy, rather than in it. The state at 0.0 Å isn't the lowest that was found. A structure with the guest over 2.4 Å from the site lies 2.16 eV lower, in rev-vdW-DF2 on the structures' mesh, and such structures weren't sought for themselves. The state at 1.9 Å isn't the lowest that was found. A structure with one of the film's atoms moved by over 1.5 Å lies 3.61 eV lower, in rev-vdW-DF2 on the structures' mesh, and such structures weren't sought for themselves.", "rev-vdW-DF2": -1.46, "RPBE": -1.56, "BEEF-vdW": -1.41, "r²SCAN+rVV10": -1.47}, {"member": "Si at 0.0 and 5.1 Å in Ti₅Si₃(0001)", "note": "At 0.0 Å the guest lies 1.3 Å off the site, beside or over the vacancy, rather than in it. At 5.1 Å the guest lies 0.9 Å off the site, beside or over the vacancy, rather than in it. The state at 0.0 Å isn't the lowest that was found. A structure with the guest over 2.4 Å from the site lies 1.03 eV lower, in rev-vdW-DF2 on the structures' mesh, and such structures weren't sought for themselves. The state at 5.1 Å may be a magnet, as its test with spin gave no usable energy.", "rev-vdW-DF2": -2.16, "RPBE": -2.28, "BEEF-vdW": -2.32, "r²SCAN+rVV10": -2.18}, {"member": "Si at 0.0 and 5.4 Å in C49-TiSi₂(021)", "note": "At 0.0 Å the guest lies 1.6 Å off the site, beside or over the vacancy, rather than in it.", "rev-vdW-DF2": -2.94, "RPBE": -3.02, "BEEF-vdW": -3.11, "r²SCAN+rVV10": -3.11}, {"member": "Si at 0.0 and 5.6 Å in ZrSi₂(021)", "note": "At 0.0 Å the guest lies 1.7 Å off the site, beside or over the vacancy, rather than in it.", "rev-vdW-DF2": -2.8, "RPBE": -2.86, "BEEF-vdW": -2.88, "r²SCAN+rVV10": -2.88}, {"member": "Si at 0.0 and 6.1 Å in CoSi₂(111)", "note": "The state at 1.5 Å isn't the lowest that was found. A structure with the guest over 2.4 Å from the site lies 2.01 eV lower, in rev-vdW-DF2 on the structures' mesh, and such structures weren't sought for themselves.", "rev-vdW-DF2": -1.45, "RPBE": -1.64, "BEEF-vdW": -1.63, "r²SCAN+rVV10": -1.78}, {"member": "Si at 0.4 and 5.4 Å in ScSi(010)", "note": "At 0.4 Å the guest lies 2.0 Å off the site, beside or over the vacancy, rather than in it. At 5.4 Å the guest lies 1.1 Å off the site, beside or over the vacancy, rather than in it. The state at 0.4 Å may be a magnet, as its test with spin gave no usable energy.", "rev-vdW-DF2": -1.14, "RPBE": -1.25, "BEEF-vdW": -1.24, "r²SCAN+rVV10": -1.07}, {"member": "Si at 0.6 and 3.5 Å in δ-Ni₂Si(100)", "note": "At 0.6 Å the guest lies 1.6 Å off the site, beside or over the vacancy, rather than in it. The clean slab may be a magnet, as its test with spin gave no usable energy.", "rev-vdW-DF2": -2.07, "RPBE": -2.17, "BEEF-vdW": -2.17, "r²SCAN+rVV10": -2.23}, {"member": "Ta at 0.6 and 3.7 Å in ε-TaN(10-11)", "note": "At 0.6 Å the guest lies 2.2 Å off the site, beside or over the vacancy, rather than in it. At 3.7 Å the guest lies 1.8 Å off the site, beside or over the vacancy, rather than in it. The state at 0.6 Å isn't the lowest that was found. A structure with the guest over 2.4 Å from the site lies 1.01 eV lower, in rev-vdW-DF2 on the structures' mesh, and such structures weren't sought for themselves. The state at 0.9 Å isn't the lowest that was found. A structure with the guest over 2.4 Å from the site lies 1.40 eV lower, in rev-vdW-DF2 on the structures' mesh, and such structures weren't sought for themselves. The state at 3.7 Å isn't the lowest that was found. A structure with one of the film's atoms moved by over 1.5 Å lies 0.52 eV lower, in rev-vdW-DF2 on the structures' mesh, and such structures weren't sought for themselves.", "rev-vdW-DF2": -3.43, "RPBE": -3.52, "BEEF-vdW": -3.51, "r²SCAN+rVV10": -3.37}, {"member": "Ta at 0.8 and 4.2 Å in TaSi₂(10-12)", "note": "At 0.8 Å the guest lies 1.7 Å off the site, beside or over the vacancy, rather than in it. At 4.2 Å the guest lies 1.1 Å off the site, beside or over the vacancy, rather than in it. The state at 0.8 Å isn't the lowest that was found. A structure with the guest over 2.4 Å from the site lies 0.95 eV lower, in rev-vdW-DF2 on the structures' mesh, and such structures weren't sought for themselves. The state at 1.2 Å isn't the lowest that was found. A structure with the guest over 2.4 Å from the site lies 1.17 eV lower, in rev-vdW-DF2 on the structures' mesh, and such structures weren't sought for themselves. The state at 3.3 Å has one of the film's atoms 1.4 Å off its site, so its energy includes that rearrangement. The state at 3.3 Å isn't the lowest that was found. A structure with the guest over 2.4 Å from the site lies 0.73 eV lower, in rev-vdW-DF2 on the structures' mesh, and such structures weren't sought for themselves.", "rev-vdW-DF2": -2.69, "RPBE": -2.84, "BEEF-vdW": -3.0, "r²SCAN+rVV10": -2.95}, {"member": "Ti at 0.0 and 4.6 Å in C54-TiSi₂(131)", "note": "At 0.0 Å the guest lies 2.1 Å off the site, beside or over the vacancy, rather than in it. At 4.6 Å the guest lies 1.4 Å off the site, beside or over the vacancy, rather than in it. The state at 0.0 Å isn't the lowest that was found. A structure with the guest over 2.4 Å from the site lies 0.25 eV lower, in rev-vdW-DF2 on the structures' mesh, and such structures weren't sought for themselves. The state at 2.8 Å has one of the film's atoms 1.3 Å off its site, so its energy includes that rearrangement. The state at 4.6 Å has one of the film's atoms 1.5 Å off its site, so its energy includes that rearrangement.", "rev-vdW-DF2": -3.61, "RPBE": -3.61, "BEEF-vdW": -3.81, "r²SCAN+rVV10": -3.63}, {"member": "Ti at 0.2 and 5.1 Å in Ti₅Si₃(0001)", "note": "At 0.2 Å the guest lies 2.0 Å off the site, beside or over the vacancy, rather than in it. At 5.1 Å the guest lies 2.3 Å off the site, beside or over the vacancy, rather than in it. The state at 1.1 Å has a whole plane of the film shifted sideways by 0.3 Å, so its energy may depend on the slab's size. The state at 1.1 Å isn't the lowest that was found. A structure with the guest over 2.4 Å from the site lies 1.01 eV lower, in rev-vdW-DF2 on the structures' mesh, and such structures weren't sought for themselves.", "rev-vdW-DF2": -2.07, "RPBE": -2.22, "BEEF-vdW": -2.22, "r²SCAN+rVV10": -2.1}, {"member": "Ti at 0.4 and 5.1 Å in TiSi(210)", "note": "At 0.4 Å the guest lies 2.3 Å off the site, beside or over the vacancy, rather than in it. At 5.1 Å the guest lies 1.7 Å off the site, beside or over the vacancy, rather than in it. The state at 0.8 Å isn't the lowest that was found. A structure with the guest over 2.4 Å from the site lies 0.81 eV lower, in rev-vdW-DF2 on the structures' mesh, and such structures weren't sought for themselves.", "rev-vdW-DF2": -2.83, "RPBE": -2.9, "BEEF-vdW": -2.97, "r²SCAN+rVV10": -2.93}, {"member": "Ti at 1.0 and 4.5 Å in C49-TiSi₂(021)", "note": "At 1.0 Å the guest lies 1.5 Å off the site, beside or over the vacancy, rather than in it. At 4.5 Å the guest lies 1.1 Å off the site, beside or over the vacancy, rather than in it. The state at 1.0 Å isn't the lowest that was found. A structure with the guest over 2.4 Å from the site lies 1.44 eV lower, in rev-vdW-DF2 on the structures' mesh, and such structures weren't sought for themselves. The state at 1.3 Å has one of the film's atoms 1.4 Å off its site, so its energy includes that rearrangement. The state at 1.3 Å isn't the lowest that was found. A structure with the guest over 2.4 Å from the site lies 0.80 eV lower, in rev-vdW-DF2 on the structures' mesh, and such structures weren't sought for themselves.", "rev-vdW-DF2": -1.36, "RPBE": -1.37, "BEEF-vdW": -1.51, "r²SCAN+rVV10": -1.37}, {"member": "Ti at 1.0 and 4.7 Å in C54-TiSi₂(111)", "note": "At 1.0 Å the guest lies 2.3 Å off the site, beside or over the vacancy, rather than in it. At 4.7 Å the guest lies 1.4 Å off the site, beside or over the vacancy, rather than in it. The state at 1.8 Å isn't the lowest that was found. A structure with the guest over 2.4 Å from the site lies 0.62 eV lower, in rev-vdW-DF2 on the structures' mesh, and such structures weren't sought for themselves.", "rev-vdW-DF2": -2.99, "RPBE": -3.17, "BEEF-vdW": -3.27, "r²SCAN+rVV10": -3.16}, {"member": "Ti at 1.3 and 4.0 Å in Al₃Ti(110)", "note": "At 1.3 Å the guest lies 2.2 Å off the site, beside or over the vacancy, rather than in it. At 4.0 Å the guest lies 1.4 Å off the site, beside or over the vacancy, rather than in it. The state at 1.3 Å isn't the lowest that was found. A structure with the guest over 2.4 Å from the site lies 0.33 eV lower, in rev-vdW-DF2 on the structures' mesh, and such structures weren't sought for themselves.", "rev-vdW-DF2": -0.68, "RPBE": -0.66, "BEEF-vdW": -0.79, "r²SCAN+rVV10": -0.68}, {"member": "Ti at 1.3 and 4.2 Å in γ-TiAl(110)", "note": "At 1.3 Å the guest lies 2.2 Å off the site, beside or over the vacancy, rather than in it. At 4.2 Å the guest lies 1.1 Å off the site, beside or over the vacancy, rather than in it. The state at 1.3 Å isn't the lowest that was found. A structure with one of the film's atoms moved by over 1.5 Å lies 0.56 eV lower, in rev-vdW-DF2 on the structures' mesh, and such structures weren't sought for themselves.", "rev-vdW-DF2": -1.36, "RPBE": -1.36, "BEEF-vdW": -1.45, "r²SCAN+rVV10": -1.31}, {"member": "W at 0.0 and 4.4 Å in W(110)", "note": "At 0.0 Å the guest lies 2.0 Å off the site, beside or over the vacancy, rather than in it. At 4.4 Å the guest lies 0.9 Å off the site, beside or over the vacancy, rather than in it. The state at 0.0 Å isn't the lowest that was found. A structure with the guest over 2.4 Å from the site lies 0.19 eV lower, in rev-vdW-DF2 on the structures' mesh, and such structures weren't sought for themselves.", "rev-vdW-DF2": -4.5, "RPBE": -4.65, "BEEF-vdW": -4.74, "r²SCAN+rVV10": -4.73}, {"member": "Zr at 1.1 and 4.6 Å in ZrSi₂(021)", "note": "At 1.1 Å the guest lies 1.6 Å off the site, beside or over the vacancy, rather than in it. At 4.6 Å the guest lies 1.2 Å off the site, beside or over the vacancy, rather than in it. The state at 1.1 Å isn't the lowest that was found. A structure with the guest over 2.4 Å from the site lies 2.23 eV lower, in rev-vdW-DF2 on the structures' mesh, and such structures weren't sought for themselves.", "BEEF-vdW": -0.39}]}]}